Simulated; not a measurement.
{"material": "Be in Al at 700 K", "family": "solutes at the grain boundaries of a chip's metals", "design": {"metal": "Al", "solute": "Be", "kelvin": 700}, "subject": "A solute's segregation to high-angle grain boundaries of a metal", "method": "The DFT code: r²SCAN with PAW at 420 eV and Gaussian smearing of 0.2 eV, extrapolated to none, with spin where the host is Ni, and a starting spin on solutes that may keep one. One solute lies in a cube of 108 atoms, or at one of three high-angle boundaries in a periodic bicrystal of 88 to 100. The learned potential PET-OMat (or PET-MAD, for O and F in Ni) picks up to four sites at each, and DFT relaxes them. The boundaries' widths, the harmonic vibrations and the thermal expansion come from such a potential. White and Coghlan's isotherm combines the sites. Each energy is corrected, from DFT's stress, for the strain that the cell would release if the grain could swell or the boundary widen. The boundary's stiffness is the potential's.", "check_against_measurements": {"summary": "Fourteen pairs, eleven in Cu or Ni and one each in Al, Pt and Nb, were compared with tracer diffusion, Auger spectra, microanalysis and boundary energies (among them Divinski and co-workers' on Ag, Bi, Ge and Ni in Cu), whose methods can differ by 0.3 eV, and by 0.9 for Fe in Cu. The change between two solutes, which was tested only in Cu and Ni, was 0.28 eV off, against 0.46 for predicting no change (in Cu alone, 0.27 against 0.34), with 17 of 18 large changes in the right direction, and our values were on average 0.2 eV too strong, and up to 0.5, or 0.7 for Co in Nb, a metal that isn't offered because one of our boundaries in it is unsound. The measured values were about 0.6 of ours, so the error grows with the strength, and none stronger than −1.1 eV was checked outside Fe. In Fe, which isn't offered, ten pairs did worse than predicting no change (0.55 against 0.35). Six more pairs, whose measurements are probably only bounds, came out 0.2 to 0.7 eV stronger than those, and nothing checks a solute in Ag, the deepest site or the added volume. The clean boundaries' energies, which the reports print, failed a check against hot metals (0.92 J/m² in Cu, against 0.63).", "properties": {"free energy of segregation to the boundaries": {"bar": "missed, with an error in a change of 0.28 eV on the fourteen pairs that we picked after seeing the measurements and before calculating, which is just at the bar and beats the 0.46 of predicting no change, and of 0.47 eV, with 12 of 18 large changes in the right direction, under the rules as first written, where predicting no change gives 0.39", "least_change_taken_as_resolved": "0.55 eV"}}, "failed": {"a clean boundary's energy": "an error in a change of 0.60 in the logarithm, against a bar of 0.30 and 0.50 for predicting no change"}}, "limits": "Three ordered boundaries stand for a polycrystal's. The sites fill independently, so solutes neither attract nor repel one another, beyond their own images 7 to 10 Å away. Whether the solute would dissolve or precipitate isn't tested. A site is set aside if the boundary rebuilds around it and stays so without the solute. In the small cell one grain can slide about 1 Å towards a solute. Such sites are kept, and their number is rough. A solute with no preference comes out near −0.05 eV, since the sites that are counted can make several monolayers. A solute with spin starts from one state in each cell, and no lower one is sought. In test cells of non-magnetic metals, of which only Cu's had a grain boundary, other starts lowered none by more than 0.13 eV, except Co in Au (0.7 eV).", "values": [{"property": "volume that one dissolved atom adds", "value": -6.399, "unit": "Å³"}, {"property": "free energy of segregation to the boundaries", "value": -0.36, "unit": "eV"}, {"property": "segregation energy at the deepest site that was calculated", "value": -0.645, "unit": "eV"}], "free_energy_of_segregation_eV_by_kelvin": {"400": -0.33, "500": -0.344, "600": -0.354, "700": -0.36, "800": -0.365, "900": -0.371}, "report": "Al is fcc here, with a = 3.993 Å and a bulk modulus of 92 GPa.\nIn the grain, Be (in place of one Al, 12 neighbours at 2.78 Å and the next at 3.99) changes the volume by -6.40 Å³, or -40% of one Al atom's. The learned potential PET-OMat relaxed that cell, and r²SCAN relaxed it further.\nThe energy to move one Be from the grain to each site, without vibrations, so that a negative one attracts it. The learned potential PET-OMat picked and first relaxed these sites, and r²SCAN in the DFT code relaxed them further wherever its forces asked for that. A site's number names a place in that clean boundary, and is the same for every solute in this metal. Its count can take in other sites that are nearly alike.\n  Σ5(210) tilt, clean 0.66 J/m² at 0 K:\n    -0.65 eV, counted as 5.6 sites/nm² (interstitial, 9 neighbours at 2.38–2.71 Å and the next at 3.35)\n    -0.32 eV, counted as 5.6 sites/nm² (in place of one Al, 0.5 Å from site 1, with like sites only 2.54 Å apart, 9 neighbours at 2.41–2.67 Å and the next at 3.58)\n    -0.28 eV, counted as 5.6 sites/nm² (in place of one Al, 0.5 Å from site 1, with like sites only 2.54 Å apart, 9 neighbours at 2.41–2.69 Å and the next at 3.58)\n  Σ9(221) tilt, clean 0.61 J/m² at 0 K:\n    -0.29 eV, counted as 8.4 sites/nm² (interstitial, with like sites only 2.81 Å apart, 8 neighbours at 2.31–2.63 Å and the next at 3.56)\n    -0.19 eV, counted as 8.4 sites/nm² (in place of one Al, 0.1 Å from site 1, with like sites only 2.82 Å apart, 10 neighbours at 2.50–2.80 Å and the next at 3.89)\n    -0.11 eV, counted as 8.4 sites/nm² (in place of one Al, 0.3 Å from site 2, with like sites only 2.82 Å apart, 10 neighbours at 2.55–2.88 Å and the next at 3.87)\n  Σ5(100) twist, clean 0.49 J/m² at 0 K:\n    -0.23 eV, counted as 20.1 sites/nm² (in place of one Al, 0.5 Å from site 1, with like sites only 2.62 Å apart, 9 neighbours at 2.50–2.66 Å and the next at 3.58)\n    -0.04 eV, counted as 10.0 sites/nm² (interstitial, with like sites only 2.67 Å apart, 10 neighbours at 2.29–3.11 Å and the next at 4.09)\n    -0.01 eV, counted as 20.1 sites/nm² (in place of one Al, 0.0 Å from site 3, with like sites only 2.79 Å apart, 12 neighbours at 2.66–2.93 Å and the next at 3.98)\nTo the three boundaries together, at 700 K and a quarter of a monolayer, the free energy of segregation is -0.36 eV. It would be -0.32 without the vibrations and thermal expansion, which are the learned potential's, on the structures that it relaxed.", "cells": [{"cell": "clean grain", "dft_version": "0.2.0", "k_mesh": [8, 8, 8], "energy_eV": -58364.29508489518, "stress_GPa": [[-0.036, 0.0, -0.0], [0.0, -0.036, 0.0], [-0.0, 0.0, -0.036]], "total_site_moment_bohr_magnetons": 0.0, "start_made_by": "the ideal lattice", "start_angstrom": {"symbols": ["Al", "Al", "Al", "Al", "Al", "Al", "Al", "Al", "Al", "Al", "Al", "Al", "Al", "Al", "Al", "Al", "Al", "Al", "Al", "Al", "Al", "Al", "Al", "Al", "Al", "Al", "Al", "Al", "Al", "Al", "Al", "Al", "Al", "Al", "Al", "Al", "Al", "Al", "Al", "Al", "Al", "Al", "Al", "Al", "Al", "Al", "Al", "Al", "Al", "Al", "Al", "Al", "Al", "Al", "Al", "Al", "Al", "Al", "Al", "Al", "Al", "Al", "Al", "Al", "Al", "Al", "Al", "Al", "Al", "Al", "Al", "Al", "Al", "Al", "Al", "Al", "Al", "Al", "Al", "Al", "Al", "Al", "Al", "Al", "Al", "Al", "Al", "Al", "Al", "Al", "Al", "Al", "Al", "Al", "Al", "Al", "Al", "Al", "Al", "Al", "Al", "Al", "Al", "Al", "Al", "Al", "Al", "Al"], "cell": [[11.9796, 0.0, 0.0], [0.0, 11.9796, 0.0], [0.0, 0.0, 11.9796]], "positions": [[0.0, 0.0, 0.0], [0.0, 1.9966, 1.9966], [1.9966, 0.0, 1.9966], [1.9966, 1.9966, 0.0], [0.0, 0.0, 3.9932], [0.0, 1.9966, 5.9898], [1.9966, 0.0, 5.9898], [1.9966, 1.9966, 3.9932], [0.0, 0.0, 7.9864], [0.0, 1.9966, 9.983], [1.9966, 0.0, 9.983], [1.9966, 1.9966, 7.9864], [0.0, 3.9932, 0.0], [0.0, 5.9898, 1.9966], [1.9966, 3.9932, 1.9966], [1.9966, 5.9898, 0.0], [0.0, 3.9932, 3.9932], [0.0, 5.9898, 5.9898], [1.9966, 3.9932, 5.9898], [1.9966, 5.9898, 3.9932], [0.0, 3.9932, 7.9864], [0.0, 5.9898, 9.983], [1.9966, 3.9932, 9.983], [1.9966, 5.9898, 7.9864], [0.0, 7.9864, 0.0], [0.0, 9.983, 1.9966], [1.9966, 7.9864, 1.9966], [1.9966, 9.983, 0.0], [0.0, 7.9864, 3.9932], [0.0, 9.983, 5.9898], [1.9966, 7.9864, 5.9898], [1.9966, 9.983, 3.9932], [0.0, 7.9864, 7.9864], [0.0, 9.983, 9.983], [1.9966, 7.9864, 9.983], [1.9966, 9.983, 7.9864], [3.9932, 0.0, 0.0], [3.9932, 1.9966, 1.9966], [5.9898, 0.0, 1.9966], [5.9898, 1.9966, 0.0], [3.9932, 0.0, 3.9932], [3.9932, 1.9966, 5.9898], [5.9898, 0.0, 5.9898], [5.9898, 1.9966, 3.9932], [3.9932, 0.0, 7.9864], [3.9932, 1.9966, 9.983], [5.9898, 0.0, 9.983], [5.9898, 1.9966, 7.9864], [3.9932, 3.9932, 0.0], [3.9932, 5.9898, 1.9966], [5.9898, 3.9932, 1.9966], [5.9898, 5.9898, 0.0], [3.9932, 3.9932, 3.9932], [3.9932, 5.9898, 5.9898], [5.9898, 3.9932, 5.9898], [5.9898, 5.9898, 3.9932], [3.9932, 3.9932, 7.9864], [3.9932, 5.9898, 9.983], [5.9898, 3.9932, 9.983], [5.9898, 5.9898, 7.9864], [3.9932, 7.9864, 0.0], [3.9932, 9.983, 1.9966], [5.9898, 7.9864, 1.9966], [5.9898, 9.983, 0.0], [3.9932, 7.9864, 3.9932], [3.9932, 9.983, 5.9898], [5.9898, 7.9864, 5.9898], [5.9898, 9.983, 3.9932], [3.9932, 7.9864, 7.9864], [3.9932, 9.983, 9.983], [5.9898, 7.9864, 9.983], [5.9898, 9.983, 7.9864], [7.9864, 0.0, 0.0], [7.9864, 1.9966, 1.9966], [9.983, 0.0, 1.9966], [9.983, 1.9966, 0.0], [7.9864, 0.0, 3.9932], [7.9864, 1.9966, 5.9898], [9.983, 0.0, 5.9898], [9.983, 1.9966, 3.9932], [7.9864, 0.0, 7.9864], [7.9864, 1.9966, 9.983], [9.983, 0.0, 9.983], [9.983, 1.9966, 7.9864], [7.9864, 3.9932, 0.0], [7.9864, 5.9898, 1.9966], [9.983, 3.9932, 1.9966], [9.983, 5.9898, 0.0], [7.9864, 3.9932, 3.9932], [7.9864, 5.9898, 5.9898], [9.983, 3.9932, 5.9898], [9.983, 5.9898, 3.9932], [7.9864, 3.9932, 7.9864], [7.9864, 5.9898, 9.983], [9.983, 3.9932, 9.983], [9.983, 5.9898, 7.9864], [7.9864, 7.9864, 0.0], [7.9864, 9.983, 1.9966], [9.983, 7.9864, 1.9966], [9.983, 9.983, 0.0], [7.9864, 7.9864, 3.9932], [7.9864, 9.983, 5.9898], [9.983, 7.9864, 5.9898], [9.983, 9.983, 3.9932], [7.9864, 7.9864, 7.9864], [7.9864, 9.983, 9.983], [9.983, 7.9864, 9.983], [9.983, 9.983, 7.9864]]}, "relaxed_by_dft_angstrom": {"symbols": ["Al", "Al", "Al", "Al", "Al", "Al", "Al", "Al", "Al", "Al", "Al", "Al", "Al", "Al", "Al", "Al", "Al", "Al", "Al", "Al", "Al", "Al", "Al", "Al", "Al", "Al", "Al", "Al", "Al", "Al", "Al", "Al", "Al", "Al", "Al", "Al", "Al", "Al", "Al", "Al", "Al", "Al", "Al", "Al", "Al", "Al", "Al", "Al", "Al", "Al", "Al", "Al", "Al", "Al", "Al", "Al", "Al", "Al", "Al", "Al", "Al", "Al", "Al", "Al", "Al", "Al", "Al", "Al", "Al", "Al", "Al", "Al", "Al", "Al", "Al", "Al", "Al", "Al", "Al", "Al", "Al", "Al", "Al", "Al", "Al", "Al", "Al", "Al", "Al", "Al", "Al", "Al", "Al", "Al", "Al", "Al", "Al", "Al", "Al", "Al", "Al", "Al", "Al", "Al", "Al", "Al", "Al", "Al"], "cell": [[11.9796, 0.0, 0.0], [0.0, 11.9796, 0.0], [0.0, 0.0, 11.9796]], "positions": [[0.0, 0.0, -0.0], [0.0, 1.9966, 1.9966], [1.9966, 0.0, 1.9966], [1.9966, 1.9966, -0.0], [0.0, 0.0, 3.9932], [0.0, 1.9966, 5.9898], [1.9966, 0.0, 5.9898], [1.9966, 1.9966, 3.9932], [0.0, 0.0, 7.9864], [0.0, 1.9966, 9.983], [1.9966, 0.0, 9.983], [1.9966, 1.9966, 7.9864], [0.0, 3.9932, -0.0], [0.0, 5.9898, 1.9966], [1.9966, 3.9932, 1.9966], [1.9966, 5.9898, -0.0], [0.0, 3.9932, 3.9932], [0.0, 5.9898, 5.9898], [1.9966, 3.9932, 5.9898], [1.9966, 5.9898, 3.9932], [0.0, 3.9932, 7.9864], [0.0, 5.9898, 9.983], [1.9966, 3.9932, 9.983], [1.9966, 5.9898, 7.9864], [0.0, 7.9864, -0.0], [0.0, 9.983, 1.9966], [1.9966, 7.9864, 1.9966], [1.9966, 9.983, -0.0], [0.0, 7.9864, 3.9932], [0.0, 9.983, 5.9898], [1.9966, 7.9864, 5.9898], [1.9966, 9.983, 3.9932], [0.0, 7.9864, 7.9864], [0.0, 9.983, 9.983], [1.9966, 7.9864, 9.983], [1.9966, 9.983, 7.9864], [3.9932, 0.0, -0.0], [3.9932, 1.9966, 1.9966], [5.9898, 0.0, 1.9966], [5.9898, 1.9966, -0.0], [3.9932, 0.0, 3.9932], [3.9932, 1.9966, 5.9898], [5.9898, 0.0, 5.9898], [5.9898, 1.9966, 3.9932], [3.9932, 0.0, 7.9864], [3.9932, 1.9966, 9.983], [5.9898, 0.0, 9.983], [5.9898, 1.9966, 7.9864], [3.9932, 3.9932, -0.0], [3.9932, 5.9898, 1.9966], [5.9898, 3.9932, 1.9966], [5.9898, 5.9898, -0.0], [3.9932, 3.9932, 3.9932], [3.9932, 5.9898, 5.9898], [5.9898, 3.9932, 5.9898], [5.9898, 5.9898, 3.9932], [3.9932, 3.9932, 7.9864], [3.9932, 5.9898, 9.983], [5.9898, 3.9932, 9.983], [5.9898, 5.9898, 7.9864], [3.9932, 7.9864, -0.0], [3.9932, 9.983, 1.9966], [5.9898, 7.9864, 1.9966], [5.9898, 9.983, -0.0], [3.9932, 7.9864, 3.9932], [3.9932, 9.983, 5.9898], [5.9898, 7.9864, 5.9898], [5.9898, 9.983, 3.9932], [3.9932, 7.9864, 7.9864], [3.9932, 9.983, 9.983], [5.9898, 7.9864, 9.983], [5.9898, 9.983, 7.9864], [7.9864, 0.0, -0.0], [7.9864, 1.9966, 1.9966], [9.983, 0.0, 1.9966], [9.983, 1.9966, -0.0], [7.9864, 0.0, 3.9932], [7.9864, 1.9966, 5.9898], [9.983, 0.0, 5.9898], [9.983, 1.9966, 3.9932], [7.9864, 0.0, 7.9864], [7.9864, 1.9966, 9.983], [9.983, 0.0, 9.983], [9.983, 1.9966, 7.9864], [7.9864, 3.9932, -0.0], [7.9864, 5.9898, 1.9966], [9.983, 3.9932, 1.9966], [9.983, 5.9898, -0.0], [7.9864, 3.9932, 3.9932], [7.9864, 5.9898, 5.9898], [9.983, 3.9932, 5.9898], [9.983, 5.9898, 3.9932], [7.9864, 3.9932, 7.9864], [7.9864, 5.9898, 9.983], [9.983, 3.9932, 9.983], [9.983, 5.9898, 7.9864], [7.9864, 7.9864, -0.0], [7.9864, 9.983, 1.9966], [9.983, 7.9864, 1.9966], [9.983, 9.983, -0.0], [7.9864, 7.9864, 3.9932], [7.9864, 9.983, 5.9898], [9.983, 7.9864, 5.9898], [9.983, 9.983, 3.9932], [7.9864, 7.9864, 7.9864], [7.9864, 9.983, 9.983], [9.983, 7.9864, 9.983], [9.983, 9.983, 7.9864]]}}, {"cell": "grain with one Be", "site": "in place of one Al, 12 neighbours at 2.78 Å and the next at 3.99", "energy_from_the_grain_eV": 0.0, "k_mesh": [8, 8, 8], "energy_eV": -57916.54417262378, "stress_GPa": [[0.3057, 0.0, -0.0], [0.0, 0.3057, -0.0], [-0.0, -0.0, 0.3057]], "total_site_moment_bohr_magnetons": 0.0, "start_made_by": "relaxation in the learned potential PET-OMat", "start_angstrom": {"symbols": ["Be", "Al", "Al", "Al", "Al", "Al", "Al", "Al", "Al", "Al", "Al", "Al", "Al", "Al", "Al", "Al", "Al", "Al", "Al", "Al", "Al", "Al", "Al", "Al", "Al", "Al", "Al", "Al", "Al", "Al", "Al", "Al", "Al", "Al", "Al", "Al", "Al", "Al", "Al", "Al", "Al", "Al", "Al", "Al", "Al", "Al", "Al", "Al", "Al", "Al", "Al", "Al", "Al", "Al", "Al", "Al", "Al", "Al", "Al", "Al", "Al", "Al", "Al", "Al", "Al", "Al", "Al", "Al", "Al", "Al", "Al", "Al", "Al", "Al", "Al", "Al", "Al", "Al", "Al", "Al", "Al", "Al", "Al", "Al", "Al", "Al", "Al", "Al", "Al", "Al", "Al", "Al", "Al", "Al", "Al", "Al", "Al", "Al", "Al", "Al", "Al", "Al", "Al", "Al", "Al", "Al", "Al", "Al"], "cell": [[11.9796, 0.0, 0.0], [0.0, 11.9796, 0.0], [0.0, 0.0, 11.9796]], "positions": [[0.001141, 0.002503, 0.005775], [0.001141, 1.956637, 1.959909], [1.955275, 0.002503, 1.959909], [1.955275, 1.956637, 0.005775], [0.001141, 0.002503, 4.002356], [0.001141, 1.999525, 5.995575], [1.998163, 0.002503, 5.995575], [1.991693, 1.993055, 3.988963], [0.001141, 0.002503, 7.988794], [0.001141, 1.956637, 10.031241], [1.955275, 0.002503, 10.031241], [1.991693, 1.993055, 8.002187], [0.001141, 3.999084, 0.005775], [0.001141, 5.992303, 2.002797], [1.991693, 3.985691, 1.996327], [1.998163, 5.992303, 0.005775], [0.001141, 3.986341, 3.989613], [0.001141, 5.992303, 5.995575], [1.996297, 3.993285, 5.995575], [1.996297, 5.992303, 3.996556], [0.001141, 3.986341, 8.001537], [0.001141, 5.992303, 9.988353], [1.991693, 3.985691, 9.994824], [1.996297, 5.992303, 7.994594], [0.001141, 7.985522, 0.005775], [0.001141, 10.027969, 1.959909], [1.991693, 7.998915, 1.996327], [1.955275, 10.027969, 0.005775], [0.001141, 7.998265, 3.989613], [0.001141, 9.985081, 5.995575], [1.996297, 7.991322, 5.995575], [1.991693, 9.991552, 3.988963], [0.001141, 7.998265, 8.001537], [0.001141, 10.027969, 10.031241], [1.991693, 7.998915, 9.994824], [1.991693, 9.991552, 8.002187], [3.997722, 0.002503, 0.005775], [3.984329, 1.993055, 1.996327], [5.990941, 0.002503, 2.002797], [5.990941, 1.999525, 0.005775], [3.984979, 0.002503, 3.989613], [3.991923, 1.997659, 5.995575], [5.990941, 0.002503, 5.995575], [5.990941, 1.997659, 3.996556], [3.984979, 0.002503, 8.001537], [3.984329, 1.993055, 9.994824], [5.990941, 0.002503, 9.988353], [5.990941, 1.997659, 7.994594], [3.984979, 3.986341, 0.005775], [3.991923, 5.992303, 2.000931], [5.990941, 3.993285, 2.000931], [5.990941, 5.992303, 0.005775], [3.992376, 3.993738, 3.99701], [3.994211, 5.992303, 5.995575], [5.990941, 3.995573, 5.995575], [5.990941, 5.992303, 3.998845], [3.992376, 3.993738, 7.99414], [3.991923, 5.992303, 9.990219], [5.990941, 3.993285, 9.990219], [5.990941, 5.992303, 7.992305], [3.984979, 7.998265, 0.005775], [3.984329, 9.991552, 1.996327], [5.990941, 7.991322, 2.000931], [5.990941, 9.985081, 0.005775], [3.992376, 7.990868, 3.99701], [3.991923, 9.986947, 5.995575], [5.990941, 7.989034, 5.995575], [5.990941, 9.986947, 3.996556], [3.992376, 7.990868, 7.99414], [3.984329, 9.991552, 9.994824], [5.990941, 7.991322, 9.990219], [5.990941, 9.986947, 7.994594], [7.98416, 0.002503, 0.005775], [7.997553, 1.993055, 1.996327], [10.026607, 0.002503, 1.959909], [10.026607, 1.956637, 0.005775], [7.996903, 0.002503, 3.989613], [7.98996, 1.997659, 5.995575], [9.983719, 0.002503, 5.995575], [9.99019, 1.993055, 3.988963], [7.996903, 0.002503, 8.001537], [7.997553, 1.993055, 9.994824], [10.026607, 0.002503, 10.031241], [9.99019, 1.993055, 8.002187], [7.996903, 3.986341, 0.005775], [7.98996, 5.992303, 2.000931], [9.99019, 3.985691, 1.996327], [9.983719, 5.992303, 0.005775], [7.989506, 3.993738, 3.99701], [7.987672, 5.992303, 5.995575], [9.985585, 3.993285, 5.995575], [9.985585, 5.992303, 3.996556], [7.989506, 3.993738, 7.99414], [7.98996, 5.992303, 9.990219], [9.99019, 3.985691, 9.994824], [9.985585, 5.992303, 7.994594], [7.996903, 7.998265, 0.005775], [7.997553, 9.991552, 1.996327], [9.99019, 7.998915, 1.996327], [10.026607, 10.027969, 0.005775], [7.989506, 7.990868, 3.99701], [7.98996, 9.986947, 5.995575], [9.985585, 7.991322, 5.995575], [9.99019, 9.991552, 3.988963], [7.989506, 7.990868, 7.99414], [7.997553, 9.991552, 9.994824], [9.99019, 7.998915, 9.994824], [9.99019, 9.991552, 8.002187]]}, "relaxed_by_dft_angstrom": {"symbols": ["Be", "Al", "Al", "Al", "Al", "Al", "Al", "Al", "Al", "Al", "Al", "Al", "Al", "Al", "Al", "Al", "Al", "Al", "Al", "Al", "Al", "Al", "Al", "Al", "Al", "Al", "Al", "Al", "Al", "Al", "Al", "Al", "Al", "Al", "Al", "Al", "Al", "Al", "Al", "Al", "Al", "Al", "Al", "Al", "Al", "Al", "Al", "Al", "Al", "Al", "Al", "Al", "Al", "Al", "Al", "Al", "Al", "Al", "Al", "Al", "Al", "Al", "Al", "Al", "Al", "Al", "Al", "Al", "Al", "Al", "Al", "Al", "Al", "Al", "Al", "Al", "Al", "Al", "Al", "Al", "Al", "Al", "Al", "Al", "Al", "Al", "Al", "Al", "Al", "Al", "Al", "Al", "Al", "Al", "Al", "Al", "Al", "Al", "Al", "Al", "Al", "Al", "Al", "Al", "Al", "Al", "Al", "Al"], "cell": [[11.9796, 0.0, 0.0], [0.0, 11.9796, 0.0], [0.0, 0.0, 11.9796]], "positions": [[0.001141, 0.002503, 0.005775], [0.001141, 1.965089, 1.968361], [1.963727, 0.002503, 1.968361], [1.963727, 1.965089, 0.005775], [0.001141, 0.002503, 3.999805], [0.001141, 1.999124, 5.995575], [1.997762, 0.002503, 5.995575], [1.993087, 1.994449, 3.991112], [0.001141, 0.002503, 7.991345], [0.001141, 1.965089, 10.022789], [1.963727, 0.002503, 10.022789], [1.993087, 1.994449, 8.000038], [0.001141, 3.996533, 0.005775], [0.001141, 5.992303, 2.002396], [1.993087, 3.98784, 1.997721], [1.997762, 5.992303, 0.005775], [0.001141, 3.988261, 3.991533], [0.001141, 5.992303, 5.995575], [1.996535, 3.993667, 5.995575], [1.996535, 5.992303, 3.996939], [0.001141, 3.988261, 7.999618], [0.001141, 5.992303, 9.988754], [1.993087, 3.98784, 9.993429], [1.996535, 5.992303, 7.994211], [0.001141, 7.988073, 0.005775], [0.001141, 10.019517, 1.968361], [1.993087, 7.996766, 1.997721], [1.963727, 10.019517, 0.005775], [0.001141, 7.996346, 3.991533], [0.001141, 9.985482, 5.995575], [1.996535, 7.990939, 5.995575], [1.993087, 9.990157, 3.991112], [0.001141, 7.996346, 7.999618], [0.001141, 10.019517, 10.022789], [1.993087, 7.996766, 9.993429], [1.993087, 9.990157, 8.000038], [3.995171, 0.002503, 0.005775], [3.986478, 1.994449, 1.997721], [5.990941, 0.002503, 2.002396], [5.990941, 1.999124, 0.005775], [3.986899, 0.002503, 3.991533], [3.992305, 1.997897, 5.995575], [5.990941, 0.002503, 5.995575], [5.990941, 1.997897, 3.996939], [3.986899, 0.002503, 7.999618], [3.986478, 1.994449, 9.993429], [5.990941, 0.002503, 9.988754], [5.990941, 1.997897, 7.994211], [3.986899, 3.988261, 0.005775], [3.992305, 5.992303, 2.001169], [5.990941, 3.993667, 2.001169], [5.990941, 5.992303, 0.005775], [3.992801, 3.994163, 3.997435], [3.994856, 5.992303, 5.995575], [5.990941, 3.996218, 5.995575], [5.990941, 5.992303, 3.99949], [3.992801, 3.994163, 7.993715], [3.992305, 5.992303, 9.989981], [5.990941, 3.993667, 9.989981], [5.990941, 5.992303, 7.99166], [3.986899, 7.996346, 0.005775], [3.986478, 9.990157, 1.997721], [5.990941, 7.990939, 2.001169], [5.990941, 9.985482, 0.005775], [3.992801, 7.990443, 3.997435], [3.992305, 9.986709, 5.995575], [5.990941, 7.988388, 5.995575], [5.990941, 9.986709, 3.996939], [3.992801, 7.990443, 7.993715], [3.986478, 9.990157, 9.993429], [5.990941, 7.990939, 9.989981], [5.990941, 9.986709, 7.994211], [7.986711, 0.002503, 0.005775], [7.995404, 1.994449, 1.997721], [10.018155, 0.002503, 1.968361], [10.018155, 1.965089, 0.005775], [7.994984, 0.002503, 3.991533], [7.989577, 1.997897, 5.995575], [9.98412, 0.002503, 5.995575], [9.988795, 1.994449, 3.991112], [7.994984, 0.002503, 7.999618], [7.995404, 1.994449, 9.993429], [10.018155, 0.002503, 10.022789], [9.988795, 1.994449, 8.000038], [7.994984, 3.988261, 0.005775], [7.989577, 5.992303, 2.001169], [9.988795, 3.98784, 1.997721], [9.98412, 5.992303, 0.005775], [7.989081, 3.994163, 3.997435], [7.987026, 5.992303, 5.995575], [9.985347, 3.993667, 5.995575], [9.985347, 5.992303, 3.996939], [7.989081, 3.994163, 7.993715], [7.989577, 5.992303, 9.989981], [9.988795, 3.98784, 9.993429], [9.985347, 5.992303, 7.994211], [7.994984, 7.996346, 0.005775], [7.995404, 9.990157, 1.997721], [9.988795, 7.996766, 1.997721], [10.018155, 10.019517, 0.005775], [7.989081, 7.990443, 3.997435], [7.989577, 9.986709, 5.995575], [9.985347, 7.990939, 5.995575], [9.988795, 9.990157, 3.991112], [7.989081, 7.990443, 7.993715], [7.995404, 9.990157, 9.993429], [9.988795, 7.996766, 9.993429], [9.988795, 9.990157, 8.000038]]}}, {"cell": "clean Σ5(210) tilt boundary", "dft_version": "0.2.0", "k_mesh": [6, 6, 3], "energy_eV": -47550.19484533505, "stress_GPa": [[1.1474, -0.0081, -0.0305], [-0.0081, 1.0438, -0.0202], [-0.0305, -0.0202, -0.1638]], "total_site_moment_bohr_magnetons": 0.0, "start_made_by": "relaxation in the learned potential PET-OMat", "start_angstrom": {"symbols": ["Al", "Al", "Al", "Al", "Al", "Al", "Al", "Al", "Al", "Al", "Al", "Al", "Al", "Al", "Al", "Al", "Al", "Al", "Al", "Al", "Al", "Al", "Al", "Al", "Al", "Al", "Al", "Al", "Al", "Al", "Al", "Al", "Al", "Al", "Al", "Al", "Al", "Al", "Al", "Al", "Al", "Al", "Al", "Al", "Al", "Al", "Al", "Al", "Al", "Al", "Al", "Al", "Al", "Al", "Al", "Al", "Al", "Al", "Al", "Al", "Al", "Al", "Al", "Al", "Al", "Al", "Al", "Al", "Al", "Al", "Al", "Al", "Al", "Al", "Al", "Al", "Al", "Al", "Al", "Al", "Al", "Al", "Al", "Al", "Al", "Al", "Al", "Al"], "cell": [[7.9864, 0.0, 0.0], [0.0, 8.929067, 0.0], [1.963323, -0.967316, 20.647925]], "positions": [[3.969121, 7.983656, 16.327994], [3.970422, 5.319845, 17.03033], [1.972177, 7.093885, 17.963649], [1.97211, 4.444408, 18.904418], [3.968736, 6.201106, 19.753597], [9.958331, -0.945847, 20.659217], [2.005004, 1.803582, 0.916911], [4.00163, 3.560279, 1.76609], [4.001562, 0.910802, 2.706859], [2.003317, 2.684842, 3.640178], [2.004619, 0.021032, 4.342514], [1.979569, 6.159783, 15.052795], [3.98274, 8.010216, 13.777139], [1.985715, 0.882248, 13.066823], [1.986866, 7.1207, 12.142896], [3.984285, 0.014464, 11.191094], [7.97837, 6.23461, 10.335254], [1.989455, 7.990224, 9.479414], [3.986874, 0.883988, 8.527612], [3.988024, 7.122439, 7.603685], [1.990999, -0.005528, 6.893369], [3.99417, 1.844905, 5.617713], [5.965721, 3.519122, 16.327994], [5.967022, 0.855312, 17.03033], [3.968777, 2.629352, 17.963649], [3.96871, -0.020125, 18.904418], [5.965336, 1.736572, 19.753597], [3.968531, 3.518686, 20.659217], [4.001604, 6.268115, 0.916911], [5.99823, 8.024813, 1.76609], [5.998162, 5.375336, 2.706859], [3.999917, 7.149376, 3.640178], [4.001219, 4.485565, 4.342514], [3.976169, 1.695249, 15.052795], [5.97934, 3.545683, 13.777139], [3.982315, 5.346782, 13.066823], [3.983466, 2.656167, 12.142896], [5.980885, 4.478997, 11.191094], [1.98857, 1.770077, 10.335254], [3.986055, 3.52569, 9.479414], [5.983474, 5.348521, 8.527612], [5.984624, 2.657906, 7.603685], [3.987599, 4.459005, 6.893369], [5.99077, 6.309438, 5.617713], [7.962321, 7.983656, 16.327994], [7.963622, 5.319845, 17.03033], [5.965377, 7.093885, 17.963649], [5.96531, 4.444408, 18.904418], [7.961936, 6.201106, 19.753597], [5.965131, -0.945847, 20.659217], [5.998204, 1.803582, 0.916911], [7.99483, 3.560279, 1.76609], [7.994762, 0.910802, 2.706859], [5.996517, 2.684842, 3.640178], [5.997819, 0.021032, 4.342514], [5.972769, 6.159783, 15.052795], [7.97594, 8.010216, 13.777139], [5.978915, 0.882248, 13.066823], [5.980066, 7.1207, 12.142896], [7.977485, 0.014464, 11.191094], [3.98517, 6.23461, 10.335254], [5.982655, 7.990224, 9.479414], [7.980074, 0.883988, 8.527612], [7.981224, 7.122439, 7.603685], [5.984199, -0.005528, 6.893369], [7.98737, 1.844905, 5.617713], [1.972521, 3.519122, 16.327994], [1.973822, 0.855312, 17.03033], [7.961977, 2.629352, 17.963649], [7.96191, -0.020125, 18.904418], [1.972136, 1.736572, 19.753597], [7.961731, 3.518686, 20.659217], [7.994804, 6.268115, 0.916911], [2.00503, 8.024813, 1.76609], [2.004962, 5.375336, 2.706859], [7.993117, 7.149376, 3.640178], [7.994419, 4.485565, 4.342514], [7.969369, 1.695249, 15.052795], [1.98614, 3.545683, 13.777139], [7.975515, 5.346782, 13.066823], [7.976666, 2.656167, 12.142896], [1.987685, 4.478997, 11.191094], [5.98177, 1.770077, 10.335254], [7.979255, 3.52569, 9.479414], [1.990274, 5.348521, 8.527612], [1.991424, 2.657906, 7.603685], [7.980799, 4.459005, 6.893369], [1.99757, 6.309438, 5.617713]]}, "relaxed_by_dft_angstrom": {"symbols": ["Al", "Al", "Al", "Al", "Al", "Al", "Al", "Al", "Al", "Al", "Al", "Al", "Al", "Al", "Al", "Al", "Al", "Al", "Al", "Al", "Al", "Al", "Al", "Al", "Al", "Al", "Al", "Al", "Al", "Al", "Al", "Al", "Al", "Al", "Al", "Al", "Al", "Al", "Al", "Al", "Al", "Al", "Al", "Al", "Al", "Al", "Al", "Al", "Al", "Al", "Al", "Al", "Al", "Al", "Al", "Al", "Al", "Al", "Al", "Al", "Al", "Al", "Al", "Al", "Al", "Al", "Al", "Al", "Al", "Al", "Al", "Al", "Al", "Al", "Al", "Al", "Al", "Al", "Al", "Al", "Al", "Al", "Al", "Al", "Al", "Al", "Al", "Al"], "cell": [[7.9864, 0.0, 0.0], [0.0, 8.929067, 0.0], [1.963323, -0.967316, 20.647925]], "positions": [[3.97259, 7.97898, 16.325213], [3.972203, 5.308927, 17.015453], [1.974022, 7.07277, 17.953382], [1.972997, 4.421212, 18.898987], [3.969067, 6.188509, 19.753048], [9.958331, -0.945848, 20.659217], [2.004673, 1.816178, 0.91746], [4.000743, 3.583476, 1.771521], [3.999718, 0.931918, 2.717126], [2.001537, 2.695761, 3.655055], [2.00115, 0.025707, 4.345295], [1.978063, 6.17674, 15.056726], [3.980667, 8.007582, 13.782592], [1.9841, 0.87279, 13.089037], [1.985766, 7.104908, 12.143829], [3.983712, 0.001213, 11.19996], [7.97837, 6.234611, 10.335254], [1.990027, 8.003474, 9.470548], [3.987973, 0.89978, 8.526679], [3.98964, 7.131898, 7.581471], [1.993072, -0.002894, 6.887916], [3.995676, 1.827947, 5.613782], [5.96919, 3.514447, 16.325213], [5.968803, 0.844393, 17.015453], [3.970622, 2.608236, 17.953382], [3.969597, -0.043322, 18.898987], [5.965667, 1.723976, 19.753048], [3.968531, 3.518686, 20.659217], [4.001273, 6.280712, 0.91746], [5.997343, 8.04801, 1.771521], [5.996318, 5.396451, 2.717126], [3.998137, 7.160294, 3.655055], [3.99775, 4.490241, 4.345295], [3.974663, 1.712207, 15.056726], [5.977267, 3.543048, 13.782592], [3.9807, 5.337323, 13.089037], [3.982366, 2.640374, 12.143829], [5.980312, 4.465747, 11.19996], [1.98857, 1.770077, 10.335254], [3.986627, 3.538941, 9.470548], [5.984573, 5.364313, 8.526679], [5.98624, 2.667364, 7.581471], [3.989672, 4.461639, 6.887916], [5.992276, 6.292481, 5.613782], [7.96579, 7.97898, 16.325213], [7.965403, 5.308927, 17.015453], [5.967222, 7.07277, 17.953382], [5.966197, 4.421212, 18.898987], [7.962267, 6.188509, 19.753048], [5.965131, -0.945848, 20.659217], [5.997873, 1.816178, 0.91746], [7.993943, 3.583476, 1.771521], [7.992918, 0.931918, 2.717126], [5.994737, 2.695761, 3.655055], [5.99435, 0.025707, 4.345295], [5.971263, 6.17674, 15.056726], [7.973867, 8.007582, 13.782592], [5.9773, 0.87279, 13.089037], [5.978966, 7.104908, 12.143829], [7.976912, 0.001213, 11.19996], [3.98517, 6.234611, 10.335254], [5.983227, 8.003474, 9.470548], [7.981173, 0.89978, 8.526679], [7.98284, 7.131898, 7.581471], [5.986272, -0.002894, 6.887916], [7.988876, 1.827947, 5.613782], [1.97599, 3.514447, 16.325213], [1.975603, 0.844393, 17.015453], [7.963822, 2.608236, 17.953382], [7.962797, -0.043322, 18.898987], [1.972467, 1.723976, 19.753048], [7.961731, 3.518686, 20.659217], [7.994473, 6.280712, 0.91746], [2.004143, 8.04801, 1.771521], [2.003118, 5.396451, 2.717126], [7.991337, 7.160294, 3.655055], [7.99095, 4.490241, 4.345295], [7.967863, 1.712207, 15.056726], [1.984067, 3.543048, 13.782592], [7.9739, 5.337323, 13.089037], [7.975566, 2.640374, 12.143829], [1.987112, 4.465747, 11.19996], [5.98177, 1.770077, 10.335254], [7.979827, 3.538941, 9.470548], [1.991373, 5.364313, 8.526679], [1.99304, 2.667364, 7.581471], [7.982872, 4.461639, 6.887916], [1.999076, 6.292481, 5.613782]]}}, {"cell": "Σ5(210) tilt boundary with one Be", "site": "interstitial, 9 neighbours at 2.38–2.71 Å and the next at 3.35", "energy_from_the_grain_eV": -0.645, "k_mesh": [6, 6, 3], "energy_eV": -47643.496672370326, "stress_GPa": [[1.0675, -0.0038, -0.0098], [-0.0038, 0.8472, -0.0431], [-0.0098, -0.0431, -0.621]], "total_site_moment_bohr_magnetons": 0.0, "start_made_by": "relaxation in the learned potential PET-OMat", "start_angstrom": {"symbols": ["Al", "Al", "Al", "Al", "Al", "Al", "Al", "Al", "Al", "Al", "Al", "Al", "Al", "Al", "Al", "Al", "Al", "Al", "Al", "Al", "Al", "Al", "Al", "Al", "Al", "Al", "Al", "Al", "Al", "Al", "Al", "Al", "Al", "Al", "Al", "Al", "Al", "Al", "Al", "Al", "Al", "Al", "Al", "Al", "Al", "Al", "Al", "Al", "Al", "Al", "Al", "Al", "Al", "Al", "Al", "Al", "Al", "Al", "Al", "Al", "Al", "Al", "Al", "Al", "Al", "Al", "Al", "Al", "Al", "Al", "Al", "Al", "Al", "Al", "Al", "Al", "Al", "Al", "Al", "Al", "Al", "Al", "Al", "Al", "Al", "Al", "Al", "Al", "Be"], "cell": [[7.9864, 0.0, 0.0], [0.0, 8.929067, 0.0], [1.963323, -0.967316, 20.647925]], "positions": [[3.972125, 7.977816, 16.333496], [3.975246, 5.305464, 17.014176], [1.97545, 7.06741, 17.95187], [1.976412, 4.42203, 18.903284], [3.969116, 6.185343, 19.746968], [9.961496, -0.949441, 20.644102], [2.003622, 1.820389, 0.905852], [4.004412, 3.594824, 1.763772], [4.001783, 0.941765, 2.680676], [2.012361, 2.681143, 3.648109], [1.999513, 0.027204, 4.332436], [1.981542, 6.181253, 15.065073], [3.991705, 8.013219, 13.795411], [1.993707, 0.877802, 13.105063], [1.992982, 7.111305, 12.160237], [3.993973, 0.009855, 11.224012], [7.988775, 6.251711, 10.326376], [1.999588, 8.013449, 9.486302], [3.996939, 0.923124, 8.573154], [3.997762, 7.111813, 7.715953], [1.993251, 0.007352, 6.913254], [4.000983, 1.847022, 5.620492], [5.969187, 3.509032, 16.32714], [5.970721, 0.840364, 17.015941], [3.972932, 2.605103, 17.953347], [3.972206, -0.045609, 18.897797], [5.968444, 1.724068, 19.7476], [3.964803, 3.516811, 20.654713], [4.004796, 6.266306, 0.871361], [6.001081, 8.046555, 1.76797], [6.007991, 5.39119, 2.723123], [4.000125, 7.124023, 3.533419], [3.999784, 4.47868, 4.346019], [3.979237, 1.714748, 15.06651], [5.987197, 3.550172, 13.790335], [3.989815, 5.340267, 13.1119], [3.992297, 2.649348, 12.158804], [6.000527, 4.472392, 11.212129], [1.995459, 1.783775, 10.359431], [3.997086, 3.561335, 9.49014], [6.003457, 5.369711, 8.533687], [5.987677, 2.665613, 7.59676], [3.998097, 4.464098, 6.901771], [5.927834, 6.284514, 5.622358], [7.966275, 7.97682, 16.333517], [7.966412, 5.305074, 17.016233], [5.968653, 7.06794, 17.952276], [5.969378, 4.415609, 18.887481], [7.968367, 6.185467, 19.748399], [5.968353, -0.947863, 20.645801], [6.00532, 1.820569, 0.905969], [7.997238, 3.581932, 1.764603], [7.994616, 0.925194, 2.687306], [5.99106, 2.680763, 3.649895], [5.998309, 0.026094, 4.334726], [5.976945, 6.17936, 15.065138], [7.983554, 8.013023, 13.795703], [5.987554, 0.878325, 13.103188], [5.993624, 7.111114, 12.159636], [7.987672, 0.007435, 11.225413], [3.995913, 6.23015, 10.395696], [5.993844, 8.013419, 9.486159], [7.991537, 0.906769, 8.570375], [7.99073, 7.131649, 7.52751], [6.0041, 0.011696, 6.915124], [7.996022, 1.772279, 5.621109], [1.976363, 3.514295, 16.334189], [1.977238, 0.842017, 17.014202], [7.964568, 2.60504, 17.953756], [7.966495, -0.045586, 18.897792], [1.975396, 1.723964, 19.74255], [7.972008, 3.51679, 20.655274], [7.997729, 6.287056, 0.936775], [2.006749, 8.046503, 1.766437], [1.997056, 5.390725, 2.72146], [7.99478, 7.151351, 3.72385], [7.99332, 4.453634, 4.350513], [7.971682, 1.715321, 15.06796], [1.994482, 3.549816, 13.795315], [7.984208, 5.345754, 13.095684], [7.987164, 2.64696, 12.165873], [1.988461, 4.47219, 11.214249], [5.995359, 1.783989, 10.358754], [7.990734, 3.54568, 9.48796], [1.992768, 5.36956, 8.536662], [2.011404, 2.66331, 7.597068], [7.993993, 4.432838, 6.896447], [2.069618, 6.282299, 5.621816], [3.999237, 8.221307, 5.629434]]}, "relaxed_by_dft_angstrom": {"symbols": ["Al", "Al", "Al", "Al", "Al", "Al", "Al", "Al", "Al", "Al", "Al", "Al", "Al", "Al", "Al", "Al", "Al", "Al", "Al", "Al", "Al", "Al", "Al", "Al", "Al", "Al", "Al", "Al", "Al", "Al", "Al", "Al", "Al", "Al", "Al", "Al", "Al", "Al", "Al", "Al", "Al", "Al", "Al", "Al", "Al", "Al", "Al", "Al", "Al", "Al", "Al", "Al", "Al", "Al", "Al", "Al", "Al", "Al", "Al", "Al", "Al", "Al", "Al", "Al", "Al", "Al", "Al", "Al", "Al", "Al", "Al", "Al", "Al", "Al", "Al", "Al", "Al", "Al", "Al", "Al", "Al", "Al", "Al", "Al", "Al", "Al", "Al", "Al", "Be"], "cell": [[7.9864, 0.0, 0.0], [0.0, 8.929067, 0.0], [1.963323, -0.967316, 20.647925]], "positions": [[3.974998, 7.972394, 16.331828], [3.97593, 5.304796, 17.014816], [1.977052, 7.069169, 17.948641], [1.976522, 4.422399, 18.901683], [3.964826, 6.18857, 19.741365], [9.961165, -0.949483, 20.645731], [2.006718, 1.813043, 0.90515], [4.002439, 3.579091, 1.764239], [4.003739, 0.931092, 2.683985], [2.014727, 2.68425, 3.651488], [1.996463, 0.030214, 4.32971], [1.983559, 6.177812, 15.061858], [3.990922, 8.013142, 13.791758], [1.995377, 0.882221, 13.101973], [1.989924, 7.114229, 12.169255], [3.99293, 0.018742, 11.226634], [7.988044, 6.243869, 10.339597], [1.994506, 8.008826, 9.502244], [3.99526, 0.90555, 8.567464], [3.99597, 7.107534, 7.737166], [1.988009, 0.005594, 6.916431], [4.000623, 1.859884, 5.620989], [5.970448, 3.505751, 16.32591], [5.972331, 0.841309, 17.013214], [3.973915, 2.606512, 17.953508], [3.972099, -0.038867, 18.893961], [5.968005, 1.729414, 19.742739], [3.96668, 3.513265, 20.652108], [4.002681, 6.261767, 0.866586], [6.006031, 8.044338, 1.754541], [6.00893, 5.38325, 2.714006], [4.003213, 7.127752, 3.507768], [4.003271, 4.492699, 4.34371], [3.981825, 1.706423, 15.063277], [5.994814, 3.550683, 13.790413], [3.99035, 5.345663, 13.108511], [3.99215, 2.657009, 12.169109], [5.997283, 4.474012, 11.216194], [1.997757, 1.778372, 10.359565], [3.994099, 3.54779, 9.493406], [5.999472, 5.360315, 8.539357], [5.983348, 2.660677, 7.607292], [3.995432, 4.470324, 6.901267], [5.930241, 6.327527, 5.621788], [7.967937, 7.970382, 16.335694], [7.9678, 5.303052, 17.017711], [5.969345, 7.072964, 17.954663], [5.968658, 4.422788, 18.886843], [7.971305, 6.189035, 19.743382], [5.967125, -0.946039, 20.642135], [6.000464, 1.813017, 0.905217], [7.997087, 3.572031, 1.765562], [7.996536, 0.929647, 2.687172], [5.990282, 2.683782, 3.648991], [6.009428, 0.030014, 4.331244], [5.9806, 6.176159, 15.063013], [7.986188, 8.014224, 13.799041], [5.987575, 0.880648, 13.100883], [5.995832, 7.115221, 12.170114], [7.986965, 0.008524, 11.223066], [3.993221, 6.230292, 10.400271], [5.995823, 8.00891, 9.503265], [7.989002, 0.902584, 8.566856], [7.990303, 7.125053, 7.577017], [6.006594, 0.006668, 6.917715], [7.993498, 1.782855, 5.623978], [1.979447, 3.509173, 16.335171], [1.978722, 0.836958, 17.016514], [7.96544, 2.606433, 17.953026], [7.965642, -0.037886, 18.896412], [1.97527, 1.722245, 19.742499], [7.967725, 3.513339, 20.65208], [7.997378, 6.275169, 0.923574], [2.000177, 8.043759, 1.754066], [1.998132, 5.382808, 2.714207], [7.99576, 7.151883, 3.682158], [7.995988, 4.465706, 4.352024], [7.975702, 1.704872, 15.06331], [1.988704, 3.551906, 13.794925], [7.985157, 5.347472, 13.09241], [7.987233, 2.645491, 12.16571], [1.989351, 4.472662, 11.216961], [5.991065, 1.77937, 10.360863], [7.988151, 3.538297, 9.49074], [1.990485, 5.359111, 8.539096], [2.008155, 2.659529, 7.606016], [7.988779, 4.438247, 6.896459], [2.071544, 6.328455, 5.619564], [4.000133, 8.226246, 5.623746]]}}, {"cell": "Σ5(210) tilt boundary with one Be", "site": "in place of one Al, 0.5 Å from site 1, with like sites only 2.54 Å apart, 9 neighbours at 2.41–2.67 Å and the next at 3.58", "energy_from_the_grain_eV": -0.319, "k_mesh": [6, 6, 3], "energy_eV": -47102.727074030634, "stress_GPa": [[1.5945, -0.0084, -0.0209], [-0.0084, 1.5993, 0.5311], [-0.0209, 0.5311, 0.8016]], "total_site_moment_bohr_magnetons": 0.0, "start_made_by": "relaxation in the learned potential PET-OMat", "start_angstrom": {"symbols": ["Al", "Al", "Al", "Al", "Al", "Al", "Al", "Al", "Al", "Al", "Al", "Al", "Al", "Al", "Al", "Al", "Al", "Al", "Al", "Al", "Al", "Al", "Al", "Al", "Al", "Al", "Al", "Al", "Al", "Al", "Al", "Al", "Al", "Al", "Al", "Al", "Al", "Al", "Al", "Al", "Al", "Al", "Al", "Al", "Al", "Al", "Al", "Al", "Al", "Al", "Al", "Al", "Al", "Al", "Be", "Al", "Al", "Al", "Al", "Al", "Al", "Al", "Al", "Al", "Al", "Al", "Al", "Al", "Al", "Al", "Al", "Al", "Al", "Al", "Al", "Al", "Al", "Al", "Al", "Al", "Al", "Al", "Al", "Al", "Al", "Al", "Al", "Al"], "cell": [[7.9864, 0.0, 0.0], [0.0, 8.929067, 0.0], [1.963323, -0.967316, 20.647925]], "positions": [[3.971649, 8.032345, 16.325215], [3.971412, 5.366321, 17.028632], [1.972862, 7.151136, 17.979296], [1.971981, 4.511207, 18.931891], [3.969793, 6.283858, 19.763433], [9.940194, -0.840811, 20.716195], [2.004274, 1.936493, 0.946467], [3.992445, 3.732113, 1.808731], [4.021675, 1.04247, 2.764227], [1.999444, 2.768207, 3.678054], [1.996834, 0.038162, 4.309197], [1.974255, 6.168955, 15.050615], [3.992889, 7.940574, 13.767141], [1.984411, 0.794109, 13.06297], [1.98698, 7.01851, 12.133491], [3.988665, -0.099385, 11.152333], [7.977032, 6.128188, 10.293069], [1.991834, 7.892347, 9.431966], [4.054771, 0.737124, 8.410671], [4.006702, 7.004282, 7.491571], [1.995103, -0.116733, 6.850698], [4.021852, 1.701133, 5.546109], [5.974052, 3.5685, 16.335943], [5.969234, 0.905223, 17.040563], [3.969575, 2.68568, 17.975999], [3.970305, 0.036368, 18.925048], [5.963537, 1.820454, 19.788721], [3.968754, 3.63553, 20.690327], [4.017873, 6.422099, 0.996465], [5.996748, 8.197952, 1.958339], [5.994913, 5.586222, 2.800882], [4.319267, 7.464774, 4.190341], [3.95263, 4.606326, 4.345963], [3.976499, 1.699599, 15.044665], [5.978986, 3.469545, 13.780688], [3.986457, 5.266689, 13.069622], [3.981704, 2.549224, 12.116948], [5.981438, 4.362775, 11.192798], [1.990097, 1.640233, 10.29009], [3.992138, 3.406313, 9.447285], [5.98586, 5.195753, 8.517385], [5.987088, 2.481881, 7.46745], [3.952099, 4.267361, 6.876315], [5.988446, 5.848808, 5.782796], [7.9646, 8.032592, 16.325923], [7.965575, 5.374457, 17.053396], [5.968217, 7.150693, 17.977902], [5.969405, 4.511265, 18.93351], [7.963021, 6.296611, 19.80986], [5.984878, -0.84037, 20.714747], [5.997804, 1.951032, 0.953356], [8.002159, 3.731585, 1.809844], [7.965829, 1.042349, 2.765825], [5.993272, 2.861535, 3.672383], [5.989062, 0.493651, 4.198909], [5.974305, 6.165655, 15.050317], [7.961851, 7.939154, 13.76753], [5.97781, 0.803663, 13.045479], [5.979538, 7.028641, 12.08433], [7.975153, -0.100448, 11.151689], [3.989342, 6.128056, 10.29543], [5.985799, 7.882132, 9.351007], [7.91771, 0.736122, 8.409272], [7.969759, 7.003759, 7.488256], [5.987717, -0.271232, 6.459921], [7.958705, 1.701411, 5.547317], [1.969, 3.568684, 16.332122], [1.97519, 0.904548, 17.036566], [7.964145, 2.684785, 17.987545], [7.964171, 0.04135, 18.924448], [1.975913, 1.819517, 19.78769], [7.962555, 3.639665, 20.703268], [7.977145, 6.421734, 0.996693], [2.004218, 8.17322, 1.778037], [2.000581, 5.632256, 2.786503], [7.659614, 7.467858, 4.202528], [8.029173, 4.608814, 4.347162], [7.96571, 1.695594, 15.042761], [1.98279, 3.471346, 13.776094], [7.969251, 5.266927, 13.06509], [7.977772, 2.54798, 12.115525], [1.988518, 4.367529, 11.182647], [5.98297, 1.646496, 10.266712], [7.976686, 3.404622, 9.447028], [1.992323, 5.258991, 8.511623], [1.994451, 2.513904, 7.582057], [8.022136, 4.265124, 6.87641], [1.99992, 6.244099, 5.616049]]}, "relaxed_by_dft_angstrom": {"symbols": ["Al", "Al", "Al", "Al", "Al", "Al", "Al", "Al", "Al", "Al", "Al", "Al", "Al", "Al", "Al", "Al", "Al", "Al", "Al", "Al", "Al", "Al", "Al", "Al", "Al", "Al", "Al", "Al", "Al", "Al", "Al", "Al", "Al", "Al", "Al", "Al", "Al", "Al", "Al", "Al", "Al", "Al", "Al", "Al", "Al", "Al", "Al", "Al", "Al", "Al", "Al", "Al", "Al", "Al", "Be", "Al", "Al", "Al", "Al", "Al", "Al", "Al", "Al", "Al", "Al", "Al", "Al", "Al", "Al", "Al", "Al", "Al", "Al", "Al", "Al", "Al", "Al", "Al", "Al", "Al", "Al", "Al", "Al", "Al", "Al", "Al", "Al", "Al"], "cell": [[7.9864, 0.0, 0.0], [0.0, 8.929067, 0.0], [1.963323, -0.967316, 20.647925]], "positions": [[3.970664, 8.042478, 16.320303], [3.971201, 5.381187, 17.041649], [1.973082, 7.164607, 17.980941], [1.969164, 4.525176, 18.935933], [3.969137, 6.296374, 19.773687], [9.942323, -0.835377, 20.711072], [2.003851, 1.9353, 0.951393], [3.991039, 3.716958, 1.809091], [4.02578, 1.050864, 2.755468], [2.000921, 2.792144, 3.689862], [2.001557, 0.080456, 4.306521], [1.977996, 6.165883, 15.052412], [3.990599, 7.927241, 13.761027], [1.985999, 0.785312, 13.059946], [1.988248, 7.009597, 12.12429], [3.988782, -0.110211, 11.15067], [7.97628, 6.112045, 10.299544], [1.989927, 7.876966, 9.432503], [4.037425, 0.726921, 8.424839], [4.000755, 6.978552, 7.517591], [1.990965, -0.142673, 6.845394], [4.033405, 1.704112, 5.560041], [5.969298, 3.583198, 16.33229], [5.966707, 0.918392, 17.040694], [3.969772, 2.701666, 17.981489], [3.969373, 0.048084, 18.923467], [5.961968, 1.833306, 19.78399], [3.967977, 3.642641, 20.695103], [4.014459, 6.42043, 0.996663], [5.997366, 8.195436, 1.936731], [5.996733, 5.574299, 2.78873], [4.300126, 7.473552, 4.143044], [3.954152, 4.64806, 4.334947], [3.977712, 1.699227, 15.046553], [5.980091, 3.454636, 13.774898], [3.985673, 5.256838, 13.064785], [3.980242, 2.536504, 12.121565], [5.980888, 4.347284, 11.184684], [1.988889, 1.630171, 10.292837], [3.985041, 3.391073, 9.446716], [5.983814, 5.18058, 8.509772], [5.98473, 2.479952, 7.51823], [3.955353, 4.249928, 6.859117], [5.988126, 5.902155, 5.773498], [7.964899, 8.043345, 16.321213], [7.965139, 5.388748, 17.059814], [5.966466, 7.163811, 17.978386], [5.969246, 4.524979, 18.935875], [7.961862, 6.302146, 19.813122], [5.980817, -0.83544, 20.710635], [5.997396, 1.950515, 0.945417], [8.003025, 3.717166, 1.810049], [7.965728, 1.050105, 2.75728], [5.995193, 2.872859, 3.681453], [5.992163, 0.49097, 4.210541], [5.975654, 6.161483, 15.04645], [7.968598, 7.925422, 13.7613], [5.980124, 0.792782, 13.048465], [5.980502, 7.018542, 12.091374], [7.974204, -0.111674, 11.1511], [3.988796, 6.112121, 10.300705], [5.983479, 7.868353, 9.35998], [7.929255, 0.725952, 8.425025], [7.970458, 6.977065, 7.516297], [5.986287, -0.268527, 6.500335], [7.947946, 1.700274, 5.561677], [1.972554, 3.581712, 16.332069], [1.97631, 0.917356, 17.040632], [7.963169, 2.701294, 17.981533], [7.96291, 0.053233, 18.921114], [1.975751, 1.832901, 19.784041], [7.961804, 3.639659, 20.702312], [7.980923, 6.420522, 0.996661], [2.004626, 8.173761, 1.782172], [2.003684, 5.637664, 2.773899], [7.683263, 7.478003, 4.156131], [8.035299, 4.652206, 4.335078], [7.969634, 1.694089, 15.042861], [1.984957, 3.460212, 13.775107], [7.972948, 5.256412, 13.05989], [7.980968, 2.536659, 12.119406], [1.988459, 4.352767, 11.17503], [5.982394, 1.634512, 10.286239], [7.980824, 3.390636, 9.445763], [1.990585, 5.235625, 8.500366], [1.991673, 2.492429, 7.583792], [8.01451, 4.247882, 6.857893], [1.998431, 6.263413, 5.614904]]}}, {"cell": "Σ5(210) tilt boundary with one Be", "site": "in place of one Al, 0.5 Å from site 1, with like sites only 2.54 Å apart, 9 neighbours at 2.41–2.69 Å and the next at 3.58", "energy_from_the_grain_eV": -0.275, "k_mesh": [6, 6, 3], "energy_eV": -47102.6855334493, "stress_GPa": [[1.5503, -0.0075, -0.0136], [-0.0075, 1.6353, -0.5465], [-0.0136, -0.5465, 0.7756]], "total_site_moment_bohr_magnetons": 0.0, "start_made_by": "relaxation in the learned potential PET-OMat", "start_angstrom": {"symbols": ["Al", "Al", "Al", "Al", "Al", "Al", "Al", "Al", "Al", "Al", "Al", "Al", "Be", "Al", "Al", "Al", "Al", "Al", "Al", "Al", "Al", "Al", "Al", "Al", "Al", "Al", "Al", "Al", "Al", "Al", "Al", "Al", "Al", "Al", "Al", "Al", "Al", "Al", "Al", "Al", "Al", "Al", "Al", "Al", "Al", "Al", "Al", "Al", "Al", "Al", "Al", "Al", "Al", "Al", "Al", "Al", "Al", "Al", "Al", "Al", "Al", "Al", "Al", "Al", "Al", "Al", "Al", "Al", "Al", "Al", "Al", "Al", "Al", "Al", "Al", "Al", "Al", "Al", "Al", "Al", "Al", "Al", "Al", "Al", "Al", "Al", "Al", "Al"], "cell": [[7.9864, 0.0, 0.0], [0.0, 8.929067, 0.0], [1.963323, -0.967316, 20.647925]], "positions": [[3.976678, 8.26148, 15.901021], [3.973495, 5.496986, 16.905916], [2.040005, 7.234591, 17.832547], [1.981341, 4.553272, 18.881756], [3.97104, 6.313531, 19.690223], [9.964837, -0.854313, 20.611646], [2.006135, 1.885509, 0.86553], [3.999769, 3.643687, 1.761092], [3.997612, 0.977533, 2.700961], [2.001532, 2.725143, 3.63629], [1.998082, 0.056443, 4.350336], [2.005463, 6.294162, 14.987262], [3.977886, 7.52967, 13.635929], [2.304933, 0.563437, 13.619012], [2.009, 6.998157, 12.188344], [3.982052, -0.148276, 11.38985], [7.978474, 6.121235, 10.36312], [2.013119, 7.907919, 9.522504], [3.987224, 0.792906, 8.595859], [3.989175, 7.045467, 7.613514], [2.007857, -0.075809, 6.906289], [3.993362, 1.80373, 5.629054], [6.011204, 3.707883, 16.322727], [5.956959, 0.974386, 16.926171], [3.972336, 2.774286, 17.946591], [3.971938, 0.074759, 18.779948], [5.963048, 1.825121, 19.717955], [3.970464, 3.616927, 20.654816], [4.00303, 6.365031, 0.894466], [5.998044, 8.115907, 1.756043], [5.99493, 5.444484, 2.707812], [3.997803, 7.193731, 3.646088], [3.994353, 4.517257, 4.359068], [3.973734, 2.152768, 15.218367], [6.017055, 3.434486, 13.785623], [3.978094, 5.169805, 13.104344], [3.980501, 2.457278, 12.228448], [5.98905, 4.324424, 11.238598], [2.003189, 1.635886, 10.421972], [3.987546, 3.42189, 9.513614], [5.987407, 5.274174, 8.561636], [5.984765, 2.582853, 7.617874], [3.990065, 4.382094, 6.912458], [5.992413, 6.27521, 5.616521], [7.966799, 8.091575, 16.285607], [7.966555, 5.461378, 17.02367], [5.905625, 7.233752, 17.834617], [5.962534, 4.552918, 18.882388], [7.964536, 6.315065, 19.712528], [5.962322, -0.853979, 20.613579], [5.998791, 1.89233, 0.899446], [7.99671, 3.643863, 1.758568], [7.994366, 0.977151, 2.697327], [5.992918, 2.728875, 3.645144], [5.993604, 0.059481, 4.354172], [5.941839, 6.291371, 14.986692], [7.969645, 7.990514, 13.742257], [5.64923, 0.565324, 13.616681], [5.951432, 6.998188, 12.1886], [7.977563, -0.11751, 11.204083], [3.984247, 6.101828, 10.375627], [5.960199, 7.907733, 9.524153], [7.980837, 0.807518, 8.530748], [7.982836, 7.057396, 7.608252], [5.969697, -0.077461, 6.908756], [7.988525, 1.811037, 5.613203], [1.937487, 3.708266, 16.321178], [1.990849, 0.974613, 16.922868], [7.966533, 2.710472, 17.945412], [7.965757, 0.062086, 18.859547], [1.979912, 1.825108, 19.716581], [7.96326, 3.609698, 20.643634], [7.994931, 6.364763, 0.894109], [2.005184, 8.113116, 1.746958], [2.00308, 5.4463, 2.71091], [7.989924, 7.193221, 3.644094], [7.988866, 4.516053, 4.353324], [7.965973, 1.752965, 15.052109], [1.938518, 3.432268, 13.784853], [7.973123, 5.26691, 13.10543], [7.973708, 2.410165, 12.212187], [1.978772, 4.323659, 11.237842], [5.965616, 1.635186, 10.424115], [7.979734, 3.425754, 9.500952], [1.988183, 5.273818, 8.561163], [1.995633, 2.583246, 7.618911], [7.982105, 4.38754, 6.90637], [1.995551, 6.274538, 5.619553]]}, "relaxed_by_dft_angstrom": {"symbols": ["Al", "Al", "Al", "Al", "Al", "Al", "Al", "Al", "Al", "Al", "Al", "Al", "Be", "Al", "Al", "Al", "Al", "Al", "Al", "Al", "Al", "Al", "Al", "Al", "Al", "Al", "Al", "Al", "Al", "Al", "Al", "Al", "Al", "Al", "Al", "Al", "Al", "Al", "Al", "Al", "Al", "Al", "Al", "Al", "Al", "Al", "Al", "Al", "Al", "Al", "Al", "Al", "Al", "Al", "Al", "Al", "Al", "Al", "Al", "Al", "Al", "Al", "Al", "Al", "Al", "Al", "Al", "Al", "Al", "Al", "Al", "Al", "Al", "Al", "Al", "Al", "Al", "Al", "Al", "Al", "Al", "Al", "Al", "Al", "Al", "Al", "Al", "Al"], "cell": [[7.9864, 0.0, 0.0], [0.0, 8.929067, 0.0], [1.963323, -0.967316, 20.647925]], "positions": [[3.973452, 8.241352, 15.949793], [3.972753, 5.483952, 16.949359], [2.027725, 7.240637, 17.845545], [1.972436, 4.565959, 18.880124], [3.96893, 6.320669, 19.707817], [9.963457, -0.845472, 20.613997], [2.005366, 1.89651, 0.868989], [4.000944, 3.658411, 1.75546], [3.998567, 0.996419, 2.696205], [2.002422, 2.748126, 3.628513], [2.000858, 0.082384, 4.346657], [2.016466, 6.279806, 14.996304], [3.978721, 7.534521, 13.646876], [2.280042, 0.555306, 13.571778], [2.013761, 6.984765, 12.183543], [3.984232, -0.150977, 11.363317], [7.977511, 6.114432, 10.370504], [2.007444, 7.891163, 9.52178], [3.985573, 0.77731, 8.592266], [3.987289, 7.032546, 7.619368], [2.001127, -0.086924, 6.903833], [3.993793, 1.806496, 5.629583], [6.006927, 3.716821, 16.304584], [5.957244, 0.993436, 16.946147], [3.97072, 2.788957, 17.943054], [3.971105, 0.089332, 18.787416], [5.963031, 1.84139, 19.719723], [3.969072, 3.630266, 20.646796], [4.005457, 6.375749, 0.898964], [5.997043, 8.128074, 1.755291], [5.996936, 5.462545, 2.706864], [3.999328, 7.216935, 3.651467], [3.99703, 4.541535, 4.352411], [3.974045, 2.089896, 15.209166], [6.021097, 3.383208, 13.773595], [3.982692, 5.157847, 13.10439], [3.984205, 2.457467, 12.219731], [5.989898, 4.330235, 11.23316], [2.001105, 1.626095, 10.421424], [3.984868, 3.410792, 9.51589], [5.985522, 5.251144, 8.554839], [5.978737, 2.563194, 7.636225], [3.987236, 4.362286, 6.906695], [5.991514, 6.279423, 5.620666], [7.963209, 8.109697, 16.281195], [7.964992, 5.476861, 17.01757], [5.914404, 7.240892, 17.850306], [5.969161, 4.566522, 18.8791], [7.964986, 6.322116, 19.716069], [5.961447, -0.843212, 20.614627], [5.998023, 1.903455, 0.895124], [7.994807, 3.657438, 1.754717], [7.995893, 0.993121, 2.691699], [5.996392, 2.751681, 3.641852], [5.997748, 0.083434, 4.346584], [5.936749, 6.282172, 14.997042], [7.974729, 7.948756, 13.739963], [5.675662, 0.548819, 13.59084], [5.951646, 6.986571, 12.184547], [7.97781, -0.123435, 11.209126], [3.984457, 6.09325, 10.366049], [5.96328, 7.891369, 9.521486], [7.979094, 0.786869, 8.542196], [7.981055, 7.040756, 7.613971], [5.972662, -0.089183, 6.903065], [7.987749, 1.815435, 5.619335], [1.937251, 3.716229, 16.304985], [1.987196, 0.992791, 16.946548], [7.964202, 2.728732, 17.93419], [7.963606, 0.075926, 18.857944], [1.977285, 1.839863, 19.719974], [7.962998, 3.624039, 20.637552], [7.991155, 6.373005, 0.905241], [2.005236, 8.126804, 1.750105], [2.004933, 5.466632, 2.705079], [7.99247, 7.215373, 3.650065], [7.996377, 4.541296, 4.349271], [7.971638, 1.738926, 15.054008], [1.942287, 3.387374, 13.772802], [7.973738, 5.243356, 13.114508], [7.976512, 2.40888, 12.199842], [1.977351, 4.329714, 11.232535], [5.968429, 1.626411, 10.420109], [7.978024, 3.408631, 9.505851], [1.98542, 5.25084, 8.554626], [1.994755, 2.564763, 7.635762], [7.978606, 4.36539, 6.904092], [1.997403, 6.282813, 5.625731]]}}, {"cell": "clean Σ9(221) tilt boundary", "dft_version": "0.2.0", "k_mesh": [6, 6, 2], "energy_eV": -51873.95274300951, "stress_GPa": [[0.6653, -0.0, -0.0], [-0.0, 0.4298, -0.0756], [-0.0, -0.0756, -0.1205]], "total_site_moment_bohr_magnetons": 0.0, "start_made_by": "relaxation in the learned potential PET-OMat", "start_angstrom": {"symbols": ["Al", "Al", "Al", "Al", "Al", "Al", "Al", "Al", "Al", "Al", "Al", "Al", "Al", "Al", "Al", "Al", "Al", "Al", "Al", "Al", "Al", "Al", "Al", "Al", "Al", "Al", "Al", "Al", "Al", "Al", "Al", "Al", "Al", "Al", "Al", "Al", "Al", "Al", "Al", "Al", "Al", "Al", "Al", "Al", "Al", "Al", "Al", "Al", "Al", "Al", "Al", "Al", "Al", "Al", "Al", "Al", "Al", "Al", "Al", "Al", "Al", "Al", "Al", "Al", "Al", "Al", "Al", "Al", "Al", "Al", "Al", "Al", "Al", "Al", "Al", "Al", "Al", "Al", "Al", "Al", "Al", "Al", "Al", "Al", "Al", "Al", "Al", "Al", "Al", "Al", "Al", "Al", "Al", "Al", "Al", "Al"], "cell": [[8.470856, 0.0, 0.0], [0.0, 8.470856, 0.0], [-0.0, -1.976533, 22.169873]], "positions": [[0.696981, 6.234235, 17.330133], [2.10879, 0.186205, 16.924385], [0.696981, 1.96728, 18.621892], [2.10879, 4.391044, 18.980704], [0.696981, -1.683618, 19.920353], [2.10879, 0.587889, 20.543976], [0.696981, 2.988031, 21.191383], [2.10879, 5.304702, 21.759375], [0.696981, 1.185464, 0.437215], [2.10879, 3.502134, 1.005208], [0.696981, 5.902277, 1.652615], [2.10879, 8.173784, 2.276238], [0.696981, 2.099122, 3.215887], [2.10879, 4.522885, 3.574698], [0.696981, 6.30396, 5.272205], [2.10879, 0.255931, 4.866457], [0.696981, 2.575184, 16.034259], [2.10879, 4.859469, 15.412936], [0.696981, -1.197228, 14.764753], [2.10879, 1.113983, 14.130154], [0.696981, 3.473735, 13.374828], [2.10879, 5.840253, 12.779496], [0.696981, -0.286709, 12.099228], [2.10879, 2.048191, 11.437266], [0.696981, 4.441974, 10.759324], [2.10879, 6.776875, 10.097363], [0.696981, 0.649913, 9.417095], [2.10879, 3.016431, 8.821762], [0.696981, 5.376183, 8.066436], [2.10879, 7.687393, 7.431838], [0.696981, 1.630697, 6.783655], [2.10879, 3.914982, 6.162332], [3.5206, 6.234235, 17.330133], [4.932409, 0.186205, 16.924385], [3.5206, 1.96728, 18.621892], [4.932409, 4.391044, 18.980704], [3.5206, -1.683618, 19.920353], [4.932409, 0.587889, 20.543976], [3.5206, 2.988031, 21.191383], [4.932409, 5.304702, 21.759375], [3.5206, 1.185464, 0.437215], [4.932409, 3.502134, 1.005208], [3.5206, 5.902277, 1.652615], [4.932409, 8.173784, 2.276238], [3.5206, 2.099122, 3.215887], [4.932409, 4.522885, 3.574698], [3.5206, 6.30396, 5.272205], [4.932409, 0.255931, 4.866457], [3.5206, 2.575184, 16.034259], [4.932409, 4.859469, 15.412936], [3.5206, -1.197228, 14.764753], [4.932409, 1.113983, 14.130154], [3.5206, 3.473735, 13.374828], [4.932409, 5.840253, 12.779496], [3.5206, -0.286709, 12.099228], [4.932409, 2.048191, 11.437266], [3.5206, 4.441974, 10.759324], [4.932409, 6.776875, 10.097363], [3.5206, 0.649913, 9.417095], [4.932409, 3.016431, 8.821762], [3.5206, 5.376183, 8.066436], [4.932409, 7.687393, 7.431838], [3.5206, 1.630697, 6.783655], [4.932409, 3.914982, 6.162332], [6.344218, 6.234235, 17.330133], [7.756028, 0.186205, 16.924385], [6.344218, 1.96728, 18.621892], [7.756028, 4.391044, 18.980704], [6.344218, -1.683618, 19.920353], [7.756028, 0.587889, 20.543976], [6.344218, 2.988031, 21.191383], [7.756028, 5.304702, 21.759375], [6.344218, 1.185464, 0.437215], [7.756028, 3.502134, 1.005208], [6.344218, 5.902277, 1.652615], [7.756028, 8.173784, 2.276238], [6.344218, 2.099122, 3.215887], [7.756028, 4.522885, 3.574698], [6.344218, 6.30396, 5.272205], [7.756028, 0.255931, 4.866457], [6.344218, 2.575184, 16.034259], [7.756028, 4.859469, 15.412936], [6.344218, -1.197228, 14.764753], [7.756028, 1.113983, 14.130154], [6.344218, 3.473735, 13.374828], [7.756028, 5.840253, 12.779496], [6.344218, -0.286709, 12.099228], [7.756028, 2.048191, 11.437266], [6.344218, 4.441974, 10.759324], [7.756028, 6.776875, 10.097363], [6.344218, 0.649913, 9.417095], [7.756028, 3.016431, 8.821762], [6.344218, 5.376183, 8.066436], [7.756028, 7.687393, 7.431838], [6.344218, 1.630697, 6.783655], [7.756028, 3.914982, 6.162332]]}, "relaxed_by_dft_angstrom": {"symbols": ["Al", "Al", "Al", "Al", "Al", "Al", "Al", "Al", "Al", "Al", "Al", "Al", "Al", "Al", "Al", "Al", "Al", "Al", "Al", "Al", "Al", "Al", "Al", "Al", "Al", "Al", "Al", "Al", "Al", "Al", "Al", "Al", "Al", "Al", "Al", "Al", "Al", "Al", "Al", "Al", "Al", "Al", "Al", "Al", "Al", "Al", "Al", "Al", "Al", "Al", "Al", "Al", "Al", "Al", "Al", "Al", "Al", "Al", "Al", "Al", "Al", "Al", "Al", "Al", "Al", "Al", "Al", "Al", "Al", "Al", "Al", "Al", "Al", "Al", "Al", "Al", "Al", "Al", "Al", "Al", "Al", "Al", "Al", "Al", "Al", "Al", "Al", "Al", "Al", "Al", "Al", "Al", "Al", "Al", "Al", "Al"], "cell": [[8.470856, 0.0, 0.0], [0.0, 8.470856, 0.0], [0.0, -1.976533, 22.169873]], "positions": [[0.696981, 6.229001, 17.336479], [2.10879, 0.177222, 16.872557], [0.696981, 1.940327, 18.605692], [2.10879, 4.371226, 19.00581], [0.696981, -1.684727, 19.921226], [2.10879, 0.599334, 20.554629], [0.696981, 2.985345, 21.175423], [2.10879, 5.308832, 21.767718], [0.696981, 1.181334, 0.428872], [2.10879, 3.50482, 1.021167], [0.696981, 5.890831, 1.641961], [2.10879, 8.174893, 2.275364], [0.696981, 2.118939, 3.190781], [2.10879, 4.549839, 3.590899], [0.696981, 6.312944, 5.324033], [2.10879, 0.261165, 4.860111], [0.696981, 2.576846, 16.02574], [2.10879, 4.871409, 15.406802], [0.696981, -1.206397, 14.759712], [2.10879, 1.113511, 14.11714], [0.696981, 3.477314, 13.383515], [2.10879, 5.834682, 12.773413], [0.696981, -0.284554, 12.097152], [2.10879, 2.055143, 11.438552], [0.696981, 4.435023, 10.758039], [2.10879, 6.774719, 10.099438], [0.696981, 0.655483, 9.423177], [2.10879, 3.012851, 8.813076], [0.696981, 5.376655, 8.079451], [2.10879, 7.696562, 7.436878], [0.696981, 1.618757, 6.789789], [2.10879, 3.913319, 6.170851], [3.5206, 6.229001, 17.336479], [4.932409, 0.177222, 16.872557], [3.5206, 1.940327, 18.605692], [4.932409, 4.371226, 19.00581], [3.5206, -1.684727, 19.921226], [4.932409, 0.599334, 20.554629], [3.5206, 2.985345, 21.175423], [4.932409, 5.308832, 21.767718], [3.5206, 1.181334, 0.428872], [4.932409, 3.50482, 1.021167], [3.5206, 5.890831, 1.641961], [4.932409, 8.174893, 2.275364], [3.5206, 2.118939, 3.190781], [4.932409, 4.549839, 3.590899], [3.5206, 6.312944, 5.324033], [4.932409, 0.261165, 4.860111], [3.5206, 2.576846, 16.02574], [4.932409, 4.871409, 15.406802], [3.5206, -1.206397, 14.759712], [4.932409, 1.113511, 14.11714], [3.5206, 3.477314, 13.383515], [4.932409, 5.834682, 12.773413], [3.5206, -0.284554, 12.097152], [4.932409, 2.055143, 11.438552], [3.5206, 4.435023, 10.758039], [4.932409, 6.774719, 10.099438], [3.5206, 0.655483, 9.423177], [4.932409, 3.012851, 8.813076], [3.5206, 5.376655, 8.079451], [4.932409, 7.696562, 7.436878], [3.5206, 1.618757, 6.789789], [4.932409, 3.913319, 6.170851], [6.344218, 6.229001, 17.336479], [7.756028, 0.177222, 16.872557], [6.344218, 1.940327, 18.605692], [7.756028, 4.371226, 19.00581], [6.344218, -1.684727, 19.921226], [7.756028, 0.599334, 20.554629], [6.344218, 2.985345, 21.175423], [7.756028, 5.308832, 21.767718], [6.344218, 1.181334, 0.428872], [7.756028, 3.50482, 1.021167], [6.344218, 5.890831, 1.641961], [7.756028, 8.174893, 2.275364], [6.344218, 2.118939, 3.190781], [7.756028, 4.549839, 3.590899], [6.344218, 6.312944, 5.324033], [7.756028, 0.261165, 4.860111], [6.344218, 2.576846, 16.02574], [7.756028, 4.871409, 15.406802], [6.344218, -1.206397, 14.759712], [7.756028, 1.113511, 14.11714], [6.344218, 3.477314, 13.383515], [7.756028, 5.834682, 12.773413], [6.344218, -0.284554, 12.097152], [7.756028, 2.055143, 11.438552], [6.344218, 4.435023, 10.758039], [7.756028, 6.774719, 10.099438], [6.344218, 0.655483, 9.423177], [7.756028, 3.012851, 8.813076], [6.344218, 5.376655, 8.079451], [7.756028, 7.696562, 7.436878], [6.344218, 1.618757, 6.789789], [7.756028, 3.913319, 6.170851]]}}, {"cell": "Σ9(221) tilt boundary with one Be", "site": "interstitial, with like sites only 2.81 Å apart, 8 neighbours at 2.31–2.63 Å and the next at 3.56", "energy_from_the_grain_eV": -0.294, "k_mesh": [6, 6, 2], "energy_eV": -51966.91052818891, "stress_GPa": [[0.5108, -0.0, -0.0], [-0.0, 0.5149, -0.0123], [-0.0, -0.0123, -0.3587]], "total_site_moment_bohr_magnetons": 0.0, "start_made_by": "relaxation in the learned potential PET-OMat", "start_angstrom": {"symbols": ["Al", "Al", "Al", "Al", "Al", "Al", "Al", "Al", "Al", "Al", "Al", "Al", "Al", "Al", "Al", "Al", "Al", "Al", "Al", "Al", "Al", "Al", "Al", "Al", "Al", "Al", "Al", "Al", "Al", "Al", "Al", "Al", "Al", "Al", "Al", "Al", "Al", "Al", "Al", "Al", "Al", "Al", "Al", "Al", "Al", "Al", "Al", "Al", "Al", "Al", "Al", "Al", "Al", "Al", "Al", "Al", "Al", "Al", "Al", "Al", "Al", "Al", "Al", "Al", "Al", "Al", "Al", "Al", "Al", "Al", "Al", "Al", "Al", "Al", "Al", "Al", "Al", "Al", "Al", "Al", "Al", "Al", "Al", "Al", "Al", "Al", "Al", "Al", "Al", "Al", "Al", "Al", "Al", "Al", "Al", "Al", "Be"], "cell": [[8.470856, 0.0, 0.0], [0.0, 8.470856, 0.0], [0.0, -1.976533, 22.169873]], "positions": [[0.708806, 6.395247, 17.342161], [2.129869, 0.28594, 16.689146], [0.686337, 1.584173, 18.659245], [2.097098, 4.179223, 18.698617], [0.712865, -2.048731, 20.003278], [2.132113, 0.297164, 20.620142], [0.704621, 2.760663, 21.131817], [2.115465, 5.025542, 21.872323], [0.710313, 0.890013, 0.496365], [2.110636, 3.287528, 1.006169], [0.698581, 5.638615, 1.703033], [2.110468, 7.884893, 2.430635], [0.699179, 1.941774, 3.07725], [2.109432, 4.310824, 3.630334], [0.699663, 6.408335, 5.082667], [2.110125, 0.386024, 4.915873], [0.706285, 2.773787, 16.194971], [2.114359, 5.026943, 15.434085], [0.711087, -1.078514, 14.70163], [2.109522, 1.316633, 14.134084], [0.700068, 3.64725, 13.447085], [2.111977, 5.981519, 12.761642], [0.700045, -0.10419, 12.100062], [2.10937, 2.231014, 11.455734], [0.696943, 4.595676, 10.785019], [2.110209, 6.952442, 10.127932], [0.698111, 0.816227, 9.421885], [2.108809, 3.174884, 8.84336], [0.698265, 5.563851, 8.126763], [2.110164, 7.831208, 7.421995], [0.696848, 1.800334, 6.809716], [2.109795, 4.146638, 6.245022], [3.521073, 6.397776, 17.353944], [4.912278, 0.28594, 16.689146], [3.521073, 1.70033, 18.658801], [4.945049, 4.179223, 18.698617], [3.521073, -2.046174, 19.988145], [4.910033, 0.297164, 20.620142], [3.521073, 2.758981, 21.160858], [4.926682, 5.025542, 21.872323], [3.521073, 0.885317, 0.505335], [4.931511, 3.287528, 1.006169], [3.521073, 5.629967, 1.70605], [4.931679, 7.884893, 2.430635], [3.521073, 1.941594, 3.070897], [4.932714, 4.310824, 3.630334], [3.521073, 6.410156, 5.066399], [4.932022, 0.386024, 4.915873], [3.521073, 2.770131, 16.165538], [4.927788, 5.026943, 15.434085], [3.521073, -1.080615, 14.697389], [4.932625, 1.316633, 14.134084], [3.521073, 3.637511, 13.445724], [4.93017, 5.981519, 12.761642], [3.521073, -0.099392, 12.106188], [4.932776, 2.231014, 11.455734], [3.521073, 4.593339, 10.782714], [4.931938, 6.952442, 10.127932], [3.521073, 0.817362, 9.422995], [4.933338, 3.174884, 8.84336], [3.521073, 5.562005, 8.126275], [4.931982, 7.831208, 7.421995], [3.521073, 1.802817, 6.812871], [4.932352, 4.146638, 6.245022], [6.333341, 6.395247, 17.342161], [7.756501, 0.358979, 16.511377], [6.35581, 1.584173, 18.659245], [7.756501, 4.072293, 18.699834], [6.329281, -2.048731, 20.003278], [7.756501, 0.353093, 20.788298], [6.337526, 2.760663, 21.131817], [7.756501, 5.02442, 21.844206], [6.331834, 0.890013, 0.496365], [7.756501, 3.319394, 1.076527], [6.343566, 5.638615, 1.703033], [7.756501, 7.895639, 2.400946], [6.342968, 1.941774, 3.07725], [7.756501, 4.324619, 3.651116], [6.342484, 6.408335, 5.082667], [7.756501, 0.379492, 4.906379], [6.335862, 2.773787, 16.194971], [7.756501, 5.024595, 15.461017], [6.33106, -1.078514, 14.70163], [7.756501, 1.342518, 14.057765], [6.342078, 3.64725, 13.447085], [7.756501, 5.983977, 12.782466], [6.342102, -0.10419, 12.100062], [7.756501, 2.238071, 11.437507], [6.345204, 4.595676, 10.785019], [7.756501, 6.950838, 10.132615], [6.344035, 0.816227, 9.421885], [7.756501, 3.176773, 8.840155], [6.343882, 5.563851, 8.126763], [7.756501, 7.833199, 7.42253], [6.345299, 1.800334, 6.809716], [7.756501, 4.144602, 6.253426], [7.756501, -0.609886, 18.665692]]}, "relaxed_by_dft_angstrom": {"symbols": ["Al", "Al", "Al", "Al", "Al", "Al", "Al", "Al", "Al", "Al", "Al", "Al", "Al", "Al", "Al", "Al", "Al", "Al", "Al", "Al", "Al", "Al", "Al", "Al", "Al", "Al", "Al", "Al", "Al", "Al", "Al", "Al", "Al", "Al", "Al", "Al", "Al", "Al", "Al", "Al", "Al", "Al", "Al", "Al", "Al", "Al", "Al", "Al", "Al", "Al", "Al", "Al", "Al", "Al", "Al", "Al", "Al", "Al", "Al", "Al", "Al", "Al", "Al", "Al", "Al", "Al", "Al", "Al", "Al", "Al", "Al", "Al", "Al", "Al", "Al", "Al", "Al", "Al", "Al", "Al", "Al", "Al", "Al", "Al", "Al", "Al", "Al", "Al", "Al", "Al", "Al", "Al", "Al", "Al", "Al", "Al", "Be"], "cell": [[8.470856, 0.0, 0.0], [0.0, 8.470856, 0.0], [0.0, -1.976533, 22.169873]], "positions": [[0.712368, 6.390745, 17.334576], [2.124899, 0.295835, 16.72577], [0.68851, 1.601131, 18.667967], [2.10623, 4.165061, 18.65751], [0.717534, -2.054072, 19.995963], [2.127919, 0.296818, 20.62497], [0.705768, 2.774414, 21.129463], [2.115856, 5.038624, 21.869609], [0.70874, 0.899268, 0.504717], [2.110202, 3.299443, 1.005317], [0.699255, 5.650827, 1.691645], [2.112017, 7.88591, 2.439361], [0.699404, 1.945148, 3.106658], [2.106031, 4.332922, 3.621537], [0.699781, 6.421118, 5.127417], [2.11123, 0.394189, 4.917741], [0.706182, 2.769377, 16.19865], [2.115902, 5.017228, 15.43006], [0.707569, -1.074991, 14.708006], [2.109582, 1.315305, 14.136152], [0.700469, 3.645024, 13.433718], [2.112905, 5.984753, 12.766018], [0.699701, -0.113121, 12.096944], [2.108782, 2.223243, 11.451921], [0.697235, 4.595536, 10.780305], [2.110479, 6.9427, 10.115816], [0.698216, 0.806836, 9.421738], [2.108811, 3.174095, 8.841562], [0.69829, 5.551251, 8.108357], [2.111359, 7.822064, 7.415435], [0.696772, 1.791239, 6.81304], [2.110371, 4.122887, 6.235516], [3.521073, 6.398248, 17.347615], [4.917247, 0.295835, 16.72577], [3.521073, 1.685932, 18.66756], [4.935917, 4.165061, 18.65751], [3.521073, -2.044984, 19.980077], [4.914228, 0.296818, 20.62497], [3.521073, 2.774645, 21.152161], [4.926291, 5.038624, 21.869609], [3.521073, 0.900773, 0.507404], [4.931944, 3.299443, 1.005317], [3.521073, 5.640638, 1.697585], [4.93013, 7.88591, 2.439361], [3.521073, 1.942501, 3.096139], [4.936115, 4.332922, 3.621537], [3.521073, 6.424277, 5.095458], [4.930917, 0.394189, 4.917741], [3.521073, 2.765707, 16.176172], [4.926245, 5.017228, 15.43006], [3.521073, -1.072122, 14.711362], [4.932564, 1.315305, 14.136152], [3.521073, 3.636106, 13.432189], [4.929242, 5.984753, 12.766018], [3.521073, -0.108341, 12.105592], [4.933365, 2.223243, 11.451921], [3.521073, 4.594204, 10.779787], [4.931668, 6.9427, 10.115816], [3.521073, 0.807091, 9.423786], [4.933336, 3.174095, 8.841562], [3.521073, 5.548932, 8.109616], [4.930788, 7.822064, 7.415435], [3.521073, 1.792042, 6.816232], [4.931776, 4.122887, 6.235516], [6.329779, 6.390745, 17.334576], [7.756501, 0.367431, 16.569628], [6.353637, 1.601131, 18.667967], [7.756501, 4.078874, 18.673865], [6.324612, -2.054072, 19.995963], [7.756501, 0.350455, 20.768661], [6.336379, 2.774414, 21.129463], [7.756501, 5.036819, 21.839965], [6.333406, 0.899268, 0.504717], [7.756501, 3.321052, 1.064422], [6.342892, 5.650827, 1.691645], [7.756501, 7.900139, 2.412991], [6.342742, 1.945148, 3.106658], [7.756501, 4.344532, 3.636447], [6.342366, 6.421118, 5.127417], [7.756501, 0.387096, 4.910143], [6.335965, 2.769377, 16.19865], [7.756501, 5.016407, 15.453242], [6.334577, -1.074991, 14.708006], [7.756501, 1.337257, 14.073157], [6.341678, 3.645024, 13.433718], [7.756501, 5.98759, 12.778245], [6.342445, -0.113121, 12.096944], [7.756501, 2.22834, 11.436287], [6.344911, 4.595536, 10.780305], [7.756501, 6.93911, 10.119866], [6.34393, 0.806836, 9.421738], [7.756501, 3.175424, 8.83676], [6.343857, 5.551251, 8.108357], [7.756501, 7.82367, 7.419493], [6.345375, 1.791239, 6.81304], [7.756501, 4.119531, 6.240695], [7.756501, -0.62141, 18.662537]]}}, {"cell": "Σ9(221) tilt boundary with one Be", "site": "in place of one Al, 0.1 Å from site 1, with like sites only 2.82 Å apart, 10 neighbours at 2.50–2.80 Å and the next at 3.89", "energy_from_the_grain_eV": -0.191, "k_mesh": [6, 6, 2], "energy_eV": -51426.37158336242, "stress_GPa": [[1.0972, -0.0, -0.0], [-0.0, 0.825, 0.1766], [-0.0, 0.1766, 0.6565]], "total_site_moment_bohr_magnetons": 0.0, "start_made_by": "relaxation in the learned potential PET-OMat", "start_angstrom": {"symbols": ["Al", "Al", "Al", "Al", "Al", "Al", "Al", "Al", "Al", "Al", "Al", "Al", "Al", "Al", "Al", "Al", "Al", "Al", "Al", "Al", "Al", "Al", "Al", "Al", "Al", "Al", "Al", "Al", "Al", "Al", "Al", "Al", "Al", "Al", "Al", "Al", "Al", "Al", "Al", "Al", "Al", "Al", "Al", "Al", "Al", "Al", "Al", "Al", "Al", "Al", "Al", "Al", "Al", "Al", "Al", "Al", "Al", "Al", "Al", "Al", "Al", "Al", "Al", "Al", "Al", "Al", "Al", "Al", "Al", "Al", "Al", "Al", "Al", "Al", "Al", "Al", "Al", "Be", "Al", "Al", "Al", "Al", "Al", "Al", "Al", "Al", "Al", "Al", "Al", "Al", "Al", "Al", "Al", "Al", "Al", "Al"], "cell": [[8.470856, 0.0, 0.0], [0.0, 8.470856, 0.0], [0.0, -1.976533, 22.169873]], "positions": [[0.697688, 6.217361, 17.347658], [2.109027, 0.175942, 16.931239], [0.693579, 2.033082, 18.630029], [2.105728, 4.446639, 19.087867], [0.692654, -1.578952, 19.92946], [2.109844, 0.702593, 20.564735], [0.687667, 3.064149, 21.270705], [2.097448, 5.406735, 21.79701], [0.693095, 1.315565, 0.444346], [2.10736, 3.597471, 1.065286], [0.657533, 5.987028, 1.780458], [2.096653, 8.311073, 2.266861], [0.662675, 2.271504, 3.423133], [2.10263, 4.605916, 3.581591], [0.660018, 6.229119, 5.237637], [2.108119, 0.181583, 4.8622], [0.69859, 2.527628, 16.010677], [2.109916, 4.83726, 15.408503], [0.697933, -1.237038, 14.768478], [2.109356, 1.067834, 14.100454], [0.697008, 3.434805, 13.363911], [2.108901, 5.788177, 12.763575], [0.696216, -0.338016, 12.078074], [2.109529, 2.001521, 11.414813], [0.695206, 4.376521, 10.723703], [2.10306, 6.701054, 10.070388], [0.693836, 0.594906, 9.402248], [2.105059, 2.95366, 8.773616], [0.679676, 5.280018, 7.980957], [2.09673, 7.625161, 7.429279], [0.69253, 1.559328, 6.758033], [2.110621, 3.820606, 6.106589], [3.521544, 6.217745, 17.351577], [4.934061, 0.175942, 16.931239], [3.521544, 2.036158, 18.61802], [4.93736, 4.446639, 19.087867], [3.521544, -1.588907, 19.935707], [4.933243, 0.702593, 20.564735], [3.521544, 3.077186, 21.222481], [4.94564, 5.406735, 21.79701], [3.521544, 1.296959, 0.438769], [4.935728, 3.597471, 1.065286], [3.521544, 6.007974, 1.673362], [4.946434, 8.311073, 2.266861], [3.521544, 2.168946, 3.3067], [4.940457, 4.605916, 3.581591], [3.521544, 6.256162, 5.366347], [4.934969, 0.181583, 4.8622], [3.521544, 2.527714, 16.004387], [4.933171, 4.83726, 15.408503], [3.521544, -1.237393, 14.768289], [4.933732, 1.067834, 14.100454], [3.521544, 3.434593, 13.365058], [4.934187, 5.788177, 12.763575], [3.521544, -0.343086, 12.075155], [4.933559, 2.001521, 11.414813], [3.521544, 4.374529, 10.731688], [4.940028, 6.701054, 10.070388], [3.521544, 0.591551, 9.401595], [4.938028, 2.95366, 8.773616], [3.521544, 5.298113, 8.045466], [4.946357, 7.625161, 7.429279], [3.521544, 1.545741, 6.772888], [4.932466, 3.820606, 6.106589], [6.3454, 6.217361, 17.347658], [7.756972, 0.176108, 16.930504], [6.349509, 2.033082, 18.630029], [7.756972, 4.446698, 19.08799], [6.350433, -1.578952, 19.92946], [7.756972, 0.713056, 20.598147], [6.35542, 3.064149, 21.270705], [7.756972, 5.404051, 21.805639], [6.349992, 1.315565, 0.444346], [7.756972, 3.603929, 1.217691], [6.385555, 5.987028, 1.780458], [7.756972, 8.349434, 2.272585], [6.380412, 2.271504, 3.423133], [7.756972, 4.651659, 3.535687], [6.383069, 6.229119, 5.237637], [7.756972, 0.18845, 4.865056], [6.344497, 2.527628, 16.010677], [7.756972, 4.835246, 15.409317], [6.345155, -1.237038, 14.768478], [7.756972, 1.070142, 14.100364], [6.346079, 3.434805, 13.363911], [7.756972, 5.789533, 12.7685], [6.346871, -0.338016, 12.078074], [7.756972, 2.009761, 11.403356], [6.347881, 4.376521, 10.723703], [7.756972, 6.701043, 10.072346], [6.349252, 0.594906, 9.402248], [7.756972, 2.963873, 8.733454], [6.363411, 5.280018, 7.980957], [7.756972, 7.617958, 7.417833], [6.350557, 1.559328, 6.758033], [7.756972, 3.796614, 5.862138]]}, "relaxed_by_dft_angstrom": {"symbols": ["Al", "Al", "Al", "Al", "Al", "Al", "Al", "Al", "Al", "Al", "Al", "Al", "Al", "Al", "Al", "Al", "Al", "Al", "Al", "Al", "Al", "Al", "Al", "Al", "Al", "Al", "Al", "Al", "Al", "Al", "Al", "Al", "Al", "Al", "Al", "Al", "Al", "Al", "Al", "Al", "Al", "Al", "Al", "Al", "Al", "Al", "Al", "Al", "Al", "Al", "Al", "Al", "Al", "Al", "Al", "Al", "Al", "Al", "Al", "Al", "Al", "Al", "Al", "Al", "Al", "Al", "Al", "Al", "Al", "Al", "Al", "Al", "Al", "Al", "Al", "Al", "Al", "Be", "Al", "Al", "Al", "Al", "Al", "Al", "Al", "Al", "Al", "Al", "Al", "Al", "Al", "Al", "Al", "Al", "Al", "Al"], "cell": [[8.470856, 0.0, 0.0], [0.0, 8.470856, 0.0], [0.0, -1.976533, 22.169873]], "positions": [[0.696667, 6.209069, 17.353681], [2.109911, 0.164272, 16.905448], [0.694462, 2.023102, 18.624488], [2.106043, 4.446314, 19.094768], [0.693461, -1.578545, 19.935502], [2.110649, 0.70232, 20.575595], [0.692158, 3.066127, 21.266084], [2.101837, 5.40949, 21.803598], [0.696686, 1.310737, 0.456112], [2.111564, 3.590997, 1.070482], [0.662155, 5.99707, 1.749126], [2.099184, 8.313344, 2.27416], [0.668966, 2.28389, 3.437603], [2.090429, 4.629344, 3.580931], [0.666148, 6.23153, 5.268363], [2.110205, 0.186892, 4.861659], [0.698599, 2.533149, 16.007916], [2.108859, 4.839384, 15.403407], [0.697354, -1.239177, 14.767583], [2.109059, 1.066697, 14.104546], [0.696976, 3.431394, 13.361398], [2.107978, 5.789153, 12.760805], [0.695778, -0.338624, 12.078625], [2.108991, 2.000586, 11.414319], [0.696006, 4.381207, 10.723757], [2.10428, 6.706211, 10.067139], [0.695068, 0.592478, 9.398419], [2.109377, 2.95068, 8.777284], [0.684084, 5.278252, 7.988026], [2.099769, 7.622018, 7.420222], [0.695773, 1.557625, 6.758987], [2.117847, 3.810081, 6.100873], [3.521544, 6.206673, 17.35254], [4.933176, 0.164272, 16.905448], [3.521544, 2.025839, 18.61583], [4.937044, 4.446314, 19.094768], [3.521544, -1.587739, 19.932474], [4.932438, 0.70232, 20.575595], [3.521544, 3.072945, 21.228715], [4.94125, 5.40949, 21.803598], [3.521544, 1.28914, 0.448341], [4.931524, 3.590997, 1.070482], [3.521544, 6.009938, 1.675223], [4.943904, 8.313344, 2.27416], [3.521544, 2.192047, 3.310878], [4.952659, 4.629344, 3.580931], [3.521544, 6.253822, 5.342516], [4.932882, 0.186892, 4.861659], [3.521544, 2.533426, 16.004812], [4.934229, 4.839384, 15.403407], [3.521544, -1.238446, 14.766795], [4.934029, 1.066697, 14.104546], [3.521544, 3.431239, 13.36604], [4.93511, 5.789153, 12.760805], [3.521544, -0.34135, 12.080454], [4.934096, 2.000586, 11.414319], [3.521544, 4.380413, 10.733857], [4.938808, 6.706211, 10.067139], [3.521544, 0.586166, 9.403876], [4.933711, 2.95068, 8.777284], [3.521544, 5.29967, 8.037692], [4.943319, 7.622018, 7.420222], [3.521544, 1.540071, 6.776749], [4.92524, 3.810081, 6.100873], [6.346421, 6.209069, 17.353681], [7.756972, 0.165462, 16.901752], [6.348625, 2.023102, 18.624488], [7.756972, 4.445262, 19.105859], [6.349627, -1.578545, 19.935502], [7.756972, 0.715346, 20.607612], [6.350929, 3.066127, 21.266084], [7.756972, 5.410422, 21.816024], [6.346401, 1.310737, 0.456112], [7.756972, 3.597888, 1.190887], [6.380933, 5.99707, 1.749126], [7.756972, 8.356953, 2.278036], [6.374121, 2.28389, 3.437603], [7.756972, 4.657236, 3.528401], [6.37694, 6.23153, 5.268363], [7.756972, 0.195561, 4.866431], [6.344489, 2.533149, 16.007916], [7.756972, 4.838584, 15.402731], [6.345734, -1.239177, 14.767583], [7.756972, 1.068333, 14.102472], [6.346112, 3.431394, 13.361398], [7.756972, 5.789526, 12.761411], [6.34731, -0.338624, 12.078625], [7.756972, 2.007833, 11.401817], [6.347081, 4.381207, 10.723757], [7.756972, 6.703401, 10.062314], [6.34802, 0.592478, 9.398419], [7.756972, 2.959413, 8.737588], [6.359003, 5.278252, 7.988026], [7.756972, 7.622254, 7.412997], [6.347315, 1.557625, 6.758987], [7.756972, 3.780543, 5.87019]]}}, {"cell": "Σ9(221) tilt boundary with one Be", "site": "in place of one Al, 0.3 Å from site 2, with like sites only 2.82 Å apart, 10 neighbours at 2.55–2.88 Å and the next at 3.87", "energy_from_the_grain_eV": -0.113, "k_mesh": [6, 6, 2], "energy_eV": -51426.31134117536, "stress_GPa": [[1.0574, -0.0, -0.0], [-0.0, 0.7651, 0.121], [-0.0, 0.121, 0.3447]], "total_site_moment_bohr_magnetons": 0.0, "start_made_by": "relaxation in the learned potential PET-OMat", "start_angstrom": {"symbols": ["Al", "Al", "Al", "Al", "Al", "Al", "Al", "Al", "Al", "Al", "Al", "Al", "Al", "Al", "Al", "Al", "Al", "Al", "Al", "Al", "Al", "Al", "Al", "Al", "Al", "Al", "Al", "Al", "Al", "Al", "Al", "Al", "Al", "Al", "Al", "Al", "Al", "Al", "Al", "Al", "Al", "Al", "Al", "Al", "Al", "Al", "Al", "Al", "Al", "Al", "Al", "Al", "Al", "Al", "Al", "Al", "Al", "Al", "Al", "Al", "Al", "Al", "Al", "Al", "Al", "Al", "Al", "Al", "Al", "Al", "Al", "Al", "Al", "Al", "Al", "Be", "Al", "Al", "Al", "Al", "Al", "Al", "Al", "Al", "Al", "Al", "Al", "Al", "Al", "Al", "Al", "Al", "Al", "Al", "Al", "Al"], "cell": [[8.470856, 0.0, 0.0], [0.0, 8.470856, 0.0], [0.0, -1.976533, 22.169873]], "positions": [[0.696223, 6.225531, 17.354234], [2.108189, 0.182476, 16.93809], [0.697488, 2.045559, 18.628864], [2.109158, 4.4561, 19.081286], [0.695708, -1.577599, 19.936323], [2.106298, 0.707663, 20.570503], [0.696684, 3.106991, 21.241117], [2.111174, 5.424991, 21.795747], [0.672232, 1.293779, 0.449987], [2.10172, 3.612722, 1.045293], [0.648092, 6.081365, 1.746974], [2.051753, 8.318323, 2.26266], [0.673614, 2.122073, 3.229712], [2.105704, 4.585796, 3.583818], [0.707996, 6.229335, 5.381995], [2.115696, 0.16024, 4.851967], [0.697433, 2.533938, 16.014919], [2.109311, 4.842395, 15.417909], [0.697956, -1.232812, 14.774802], [2.109709, 1.072479, 14.111894], [0.69799, 3.439066, 13.378394], [2.109763, 5.792277, 12.775212], [0.697085, -0.335266, 12.084455], [2.10898, 2.004212, 11.428241], [0.696497, 4.375842, 10.746376], [2.109636, 6.710935, 10.092179], [0.695342, 0.598751, 9.399275], [2.100466, 2.937179, 8.779897], [0.697655, 5.299617, 8.068903], [2.105974, 7.634142, 7.445584], [0.66547, 1.513292, 6.690051], [2.109055, 3.810464, 6.135437], [3.521544, 6.227327, 17.350507], [4.934899, 0.182476, 16.93809], [3.521544, 2.037597, 18.627311], [4.93393, 4.4561, 19.081286], [3.521544, -1.570784, 19.926353], [4.93679, 0.707663, 20.570503], [3.521544, 3.090044, 21.222704], [4.931914, 5.424991, 21.795747], [3.521544, 1.298472, 0.445793], [4.941368, 3.612722, 1.045293], [3.521544, 6.021511, 1.693051], [4.991335, 8.318323, 2.26266], [3.521544, 2.159455, 3.281314], [4.937384, 4.585796, 3.583818], [3.521544, 6.23666, 5.383645], [4.927392, 0.16024, 4.851967], [3.521544, 2.534553, 16.016526], [4.933777, 4.842395, 15.417909], [3.521544, -1.231854, 14.775186], [4.933379, 1.072479, 14.111894], [3.521544, 3.439155, 13.377793], [4.933325, 5.792277, 12.775212], [3.521544, -0.335321, 12.089295], [4.934108, 2.004212, 11.428241], [3.521544, 4.371145, 10.742936], [4.933452, 6.710935, 10.092179], [3.521544, 0.597569, 9.415572], [4.942622, 2.937179, 8.779897], [3.521544, 5.294858, 8.066301], [4.937114, 7.634142, 7.445584], [3.521544, 1.535332, 6.768337], [4.934033, 3.810464, 6.135437], [6.346865, 6.225531, 17.354234], [7.756972, 0.182824, 16.938175], [6.3456, 2.045559, 18.628864], [7.756972, 4.45833, 19.097165], [6.34738, -1.577599, 19.936323], [7.756972, 0.712148, 20.565388], [6.346404, 3.106991, 21.241117], [7.756972, 5.44745, 21.846523], [6.370856, 1.293779, 0.449987], [7.756972, 3.627857, 1.039187], [6.394996, 6.081365, 1.746974], [7.756972, 8.372992, 2.045678], [6.369474, 2.122073, 3.229712], [7.756972, 4.563855, 3.59975], [6.335092, 6.229335, 5.381995], [7.756972, 0.042063, 4.56938], [6.345655, 2.533938, 16.014919], [7.756972, 4.84334, 15.415823], [6.345132, -1.232812, 14.774802], [7.756972, 1.071175, 14.112576], [6.345098, 3.439066, 13.378394], [7.756972, 5.793889, 12.770744], [6.346003, -0.335266, 12.084455], [7.756972, 2.00381, 11.433591], [6.346591, 4.375842, 10.746376], [7.756972, 6.718173, 10.072324], [6.347746, 0.598751, 9.399275], [7.756972, 2.93603, 8.789189], [6.345433, 5.299617, 8.068903], [7.756972, 7.647363, 7.387382], [6.377618, 1.513292, 6.690051], [7.756972, 3.831265, 6.155415]]}, "relaxed_by_dft_angstrom": {"symbols": ["Al", "Al", "Al", "Al", "Al", "Al", "Al", "Al", "Al", "Al", "Al", "Al", "Al", "Al", "Al", "Al", "Al", "Al", "Al", "Al", "Al", "Al", "Al", "Al", "Al", "Al", "Al", "Al", "Al", "Al", "Al", "Al", "Al", "Al", "Al", "Al", "Al", "Al", "Al", "Al", "Al", "Al", "Al", "Al", "Al", "Al", "Al", "Al", "Al", "Al", "Al", "Al", "Al", "Al", "Al", "Al", "Al", "Al", "Al", "Al", "Al", "Al", "Al", "Al", "Al", "Al", "Al", "Al", "Al", "Al", "Al", "Al", "Al", "Al", "Al", "Be", "Al", "Al", "Al", "Al", "Al", "Al", "Al", "Al", "Al", "Al", "Al", "Al", "Al", "Al", "Al", "Al", "Al", "Al", "Al", "Al"], "cell": [[8.470856, 0.0, 0.0], [0.0, 8.470856, 0.0], [0.0, -1.976533, 22.169873]], "positions": [[0.696467, 6.219991, 17.353226], [2.108492, 0.171862, 16.915436], [0.697551, 2.030857, 18.623656], [2.109621, 4.45196, 19.077051], [0.695405, -1.58194, 19.934524], [2.105415, 0.703077, 20.580657], [0.696207, 3.097627, 21.234127], [2.113222, 5.419004, 21.790855], [0.674599, 1.282665, 0.457348], [2.101966, 3.604943, 1.050988], [0.657871, 6.059864, 1.722278], [2.050663, 8.303426, 2.271179], [0.678731, 2.133135, 3.227309], [2.104743, 4.592872, 3.583904], [0.702432, 6.247646, 5.355713], [2.118105, 0.182092, 4.859801], [0.697845, 2.536743, 16.013], [2.109503, 4.84201, 15.414864], [0.698132, -1.235401, 14.772695], [2.109255, 1.069981, 14.113691], [0.697863, 3.435161, 13.378254], [2.110129, 5.790003, 12.774776], [0.697189, -0.335443, 12.088631], [2.108056, 2.002484, 11.42886], [0.697055, 4.379051, 10.747919], [2.109435, 6.71448, 10.0919], [0.695536, 0.598736, 9.403215], [2.102842, 2.944711, 8.787351], [0.697485, 5.308347, 8.0663], [2.10863, 7.636838, 7.440882], [0.674136, 1.533139, 6.717152], [2.107772, 3.826721, 6.135719], [3.521544, 6.218985, 17.350454], [4.934596, 0.171862, 16.915436], [3.521544, 2.023736, 18.623292], [4.933467, 4.45196, 19.077051], [3.521544, -1.571195, 19.9225], [4.937673, 0.703077, 20.580657], [3.521544, 3.080378, 21.221641], [4.929866, 5.419004, 21.790855], [3.521544, 1.285365, 0.453954], [4.941122, 3.604943, 1.050988], [3.521544, 6.014141, 1.685918], [4.992425, 8.303426, 2.271179], [3.521544, 2.164151, 3.267285], [4.938345, 4.592872, 3.583904], [3.521544, 6.247839, 5.366431], [4.924983, 0.182092, 4.859801], [3.521544, 2.536222, 16.013437], [4.933585, 4.84201, 15.414864], [3.521544, -1.235372, 14.772481], [4.933833, 1.069981, 14.113691], [3.521544, 3.434658, 13.377531], [4.932959, 5.790003, 12.774776], [3.521544, -0.335709, 12.092995], [4.935032, 2.002484, 11.42886], [3.521544, 4.37473, 10.74639], [4.933653, 6.71448, 10.0919], [3.521544, 0.598384, 9.416993], [4.940246, 2.944711, 8.787351], [3.521544, 5.3013, 8.066883], [4.934458, 7.636838, 7.440882], [3.521544, 1.552088, 6.775988], [4.935316, 3.826721, 6.135719], [6.346621, 6.219991, 17.353226], [7.756972, 0.172388, 16.916046], [6.345537, 2.030857, 18.623656], [7.756972, 4.455599, 19.090294], [6.347683, -1.58194, 19.934524], [7.756972, 0.70582, 20.576551], [6.346881, 3.097627, 21.234127], [7.756972, 5.438782, 21.838523], [6.368489, 1.282665, 0.457348], [7.756972, 3.622634, 1.040407], [6.385217, 6.059864, 1.722278], [7.756972, 8.361634, 2.078951], [6.364357, 2.133135, 3.227309], [7.756972, 4.564764, 3.598212], [6.340656, 6.247646, 5.355713], [7.756972, 0.097988, 4.631498], [6.345243, 2.536743, 16.013], [7.756972, 4.842566, 15.41472], [6.344956, -1.235401, 14.772695], [7.756972, 1.069019, 14.114509], [6.345225, 3.435161, 13.378254], [7.756972, 5.791505, 12.771902], [6.345899, -0.335443, 12.088631], [7.756972, 2.001463, 11.431775], [6.346033, 4.379051, 10.747919], [7.756972, 6.719321, 10.078317], [6.347552, 0.598736, 9.403215], [7.756972, 2.944802, 8.792527], [6.345603, 5.308347, 8.0663], [7.756972, 7.646816, 7.39686], [6.368952, 1.533139, 6.717152], [7.756972, 3.843903, 6.153328]]}}, {"cell": "clean Σ5(100) twist boundary", "dft_version": "0.2.0", "k_mesh": [6, 6, 3], "energy_eV": -54036.166328164334, "stress_GPa": [[-0.0822, -0.0, -0.0], [-0.0, -0.0822, -0.0], [-0.0, -0.0, 0.0607]], "total_site_moment_bohr_magnetons": 0.0, "start_made_by": "relaxation in the learned potential PET-OMat", "start_angstrom": {"symbols": ["Al", "Al", "Al", "Al", "Al", "Al", "Al", "Al", "Al", "Al", "Al", "Al", "Al", "Al", "Al", "Al", "Al", "Al", "Al", "Al", "Al", "Al", "Al", "Al", "Al", "Al", "Al", "Al", "Al", "Al", "Al", "Al", "Al", "Al", "Al", "Al", "Al", "Al", "Al", "Al", "Al", "Al", "Al", "Al", "Al", "Al", "Al", "Al", "Al", "Al", "Al", "Al", "Al", "Al", "Al", "Al", "Al", "Al", "Al", "Al", "Al", "Al", "Al", "Al", "Al", "Al", "Al", "Al", "Al", "Al", "Al", "Al", "Al", "Al", "Al", "Al", "Al", "Al", "Al", "Al", "Al", "Al", "Al", "Al", "Al", "Al", "Al", "Al", "Al", "Al", "Al", "Al", "Al", "Al", "Al", "Al", "Al", "Al", "Al", "Al"], "cell": [[8.470856, -2.823619, 0.0], [2.823619, 8.470856, 0.0], [0.0, 0.0, 20.58118]], "positions": [[8.517348, 2.844556, 16.66995], [2.781932, 2.82742, 16.66995], [2.834589, 5.615518, 16.66995], [8.473259, -2.81125, 16.311256], [8.464691, 0.056458, 16.66995], [9.920621, 4.264508, 18.564726], [4.254542, 4.212245, 18.564726], [7.044739, 1.459731, 18.564726], [1.37866, 1.407468, 18.564726], [9.885069, 1.424179, 18.669781], [8.473259, -2.81125, 0.010575], [8.441166, 0.01329, 0.010575], [8.47418, 2.868081, 0.010575], [2.8251, 2.803895, 0.010575], [2.858114, 5.658686, 0.010575], [1.37866, 1.407468, 2.037605], [9.885069, 1.424179, 1.93255], [9.920621, 4.264508, 2.037605], [4.254542, 4.212245, 2.037605], [7.044739, 1.459731, 2.037605], [2.781932, 2.82742, 3.932381], [2.834589, 5.615518, 3.932381], [5.64964, 2.835988, 4.291075], [8.464691, 0.056458, 3.932381], [8.517348, 2.844556, 3.932381], [3.141691, 6.536823, 14.222971], [8.15759, -0.864847, 14.222971], [7.596043, 3.151658, 14.222971], [9.885069, 1.424179, 14.581665], [3.703238, 2.520319, 14.222971], [7.943236, 1.160232, 12.328196], [1.678159, 2.305965, 12.328196], [9.621122, 3.366012, 12.328196], [3.356045, 4.511744, 12.328196], [5.64964, 2.835988, 12.22314], [9.885069, 1.424179, 10.301166], [3.654588, 2.527399, 10.301166], [3.13461, 6.488174, 10.301166], [8.16467, -0.816198, 10.301166], [7.644692, 3.144577, 10.301166], [3.356045, 4.511744, 8.274135], [8.473259, -2.81125, 8.379191], [7.943236, 1.160232, 8.274135], [1.678159, 2.305965, 8.274135], [9.621122, 3.366012, 8.274135], [8.15759, -0.864847, 6.37936], [7.596043, 3.151658, 6.37936], [9.885069, 1.424179, 6.020666], [3.703238, 2.520319, 6.37936], [3.141691, 6.536823, 6.37936], [2.870111, 0.020937, 16.66995], [8.42917, 5.651039, 16.66995], [5.658208, -0.03172, 16.66995], [5.64964, 2.835988, 16.311256], [5.641073, 5.703696, 16.66995], [4.273384, 1.44089, 18.564726], [7.078161, -1.434993, 18.564726], [4.22112, 7.106969, 18.564726], [7.025897, 4.231086, 18.564726], [4.237831, -1.39944, 18.669781], [5.64964, 2.835988, 0.010575], [5.617548, 5.660528, 0.010575], [2.826943, 0.044462, 0.010575], [8.472338, 5.627514, 0.010575], [5.681733, 0.011448, 0.010575], [7.025897, 4.231086, 2.037605], [4.237831, -1.39944, 1.93255], [4.273384, 1.44089, 2.037605], [7.078161, -1.434993, 2.037605], [4.22112, 7.106969, 2.037605], [8.42917, 5.651039, 3.932381], [5.658208, -0.03172, 3.932381], [0.002403, 0.012369, 4.291075], [5.641073, 5.703696, 3.932381], [2.870111, 0.020937, 3.932381], [5.96531, 0.889586, 14.222971], [5.333971, 4.782391, 14.222971], [1.948805, 0.328039, 14.222971], [4.237831, -1.39944, 14.581665], [9.350475, 5.343937, 14.222971], [5.119617, 6.80747, 12.328196], [7.325396, 5.129583, 12.328196], [3.973885, 0.542393, 12.328196], [6.179664, -1.135494, 12.328196], [0.002403, 0.012369, 12.22314], [4.237831, -1.39944, 10.301166], [9.301826, 5.351018, 10.301166], [5.958229, 0.840936, 10.301166], [5.341052, 4.83104, 10.301166], [1.997455, 0.320958, 10.301166], [6.179664, -1.135494, 8.274135], [5.64964, 2.835988, 8.379191], [5.119617, 6.80747, 8.274135], [7.325396, 5.129583, 8.274135], [3.973885, 0.542393, 8.274135], [5.333971, 4.782391, 6.37936], [1.948805, 0.328039, 6.37936], [4.237831, -1.39944, 6.020666], [9.350475, 5.343937, 6.37936], [5.96531, 0.889586, 6.37936]]}, "relaxed_by_dft_angstrom": {"symbols": ["Al", "Al", "Al", "Al", "Al", "Al", "Al", "Al", "Al", "Al", "Al", "Al", "Al", "Al", "Al", "Al", "Al", "Al", "Al", "Al", "Al", "Al", "Al", "Al", "Al", "Al", "Al", "Al", "Al", "Al", "Al", "Al", "Al", "Al", "Al", "Al", "Al", "Al", "Al", "Al", "Al", "Al", "Al", "Al", "Al", "Al", "Al", "Al", "Al", "Al", "Al", "Al", "Al", "Al", "Al", "Al", "Al", "Al", "Al", "Al", "Al", "Al", "Al", "Al", "Al", "Al", "Al", "Al", "Al", "Al", "Al", "Al", "Al", "Al", "Al", "Al", "Al", "Al", "Al", "Al", "Al", "Al", "Al", "Al", "Al", "Al", "Al", "Al", "Al", "Al", "Al", "Al", "Al", "Al", "Al", "Al", "Al", "Al", "Al", "Al"], "cell": [[8.470856, -2.823619, 0.0], [2.823619, 8.470856, 0.0], [0.0, 0.0, 20.58118]], "positions": [[8.516892, 2.835387, 16.662314], [2.782389, 2.836589, 16.662314], [2.825421, 5.615974, 16.662314], [8.473259, -2.811249, 16.359196], [8.47386, 0.056002, 16.662314], [9.909725, 4.260943, 18.573908], [4.250977, 4.223141, 18.573908], [7.048304, 1.448835, 18.573908], [1.389556, 1.411033, 18.573908], [9.885068, 1.424179, 18.658242], [8.473259, -2.811249, 0.010576], [8.453695, 0.012795, 0.010576], [8.473685, 2.855552, 0.010576], [2.825596, 2.816424, 0.010576], [2.845586, 5.659181, 0.010576], [1.389556, 1.411033, 2.028423], [9.885068, 1.424179, 1.944089], [9.909725, 4.260943, 2.028423], [4.250977, 4.223141, 2.028423], [7.048304, 1.448835, 2.028423], [2.782389, 2.836589, 3.940017], [2.825421, 5.615974, 3.940017], [5.64964, 2.835988, 4.243135], [8.47386, 0.056002, 3.940017], [8.516892, 2.835387, 3.940017], [3.134082, 6.541959, 14.230607], [8.165199, -0.869983, 14.230607], [7.590907, 3.144048, 14.230607], [9.885068, 1.424179, 14.533725], [3.708374, 2.527928, 14.230607], [7.933846, 1.153654, 12.319013], [1.684737, 2.296575, 12.319013], [9.614544, 3.375401, 12.319013], [3.365435, 4.518322, 12.319013], [5.64964, 2.835988, 12.234679], [9.885068, 1.424179, 10.301166], [3.66171, 2.53772, 10.301166], [3.12429, 6.495295, 10.301166], [8.174991, -0.823319, 10.301166], [7.637571, 3.134256, 10.301166], [3.365435, 4.518322, 8.283318], [8.473259, -2.811249, 8.367652], [7.933846, 1.153654, 8.283318], [1.684737, 2.296575, 8.283318], [9.614544, 3.375401, 8.283318], [8.165199, -0.869983, 6.371724], [7.590907, 3.144048, 6.371724], [9.885068, 1.424179, 6.068606], [3.708374, 2.527928, 6.371724], [3.134082, 6.541959, 6.371724], [2.869654, 0.011768, 16.662314], [8.429627, 5.660208, 16.662314], [5.649039, -0.031263, 16.662314], [5.64964, 2.835988, 16.359196], [5.650242, 5.703239, 16.662314], [4.262487, 1.437325, 18.573908], [7.074596, -1.424096, 18.573908], [4.224685, 7.096072, 18.573908], [7.036793, 4.234651, 18.573908], [4.237831, -1.39944, 18.658242], [5.64964, 2.835988, 0.010576], [5.630077, 5.660033, 0.010576], [2.826447, 0.031933, 0.010576], [8.472833, 5.640043, 0.010576], [5.669204, 0.011943, 0.010576], [7.036793, 4.234651, 2.028423], [4.237831, -1.39944, 1.944089], [4.262487, 1.437325, 2.028423], [7.074596, -1.424096, 2.028423], [4.224685, 7.096072, 2.028423], [8.429627, 5.660208, 3.940017], [5.649039, -0.031263, 3.940017], [0.002403, 0.01237, 4.243135], [5.650242, 5.703239, 3.940017], [2.869654, 0.011768, 3.940017], [5.957701, 0.894722, 14.230607], [5.34158, 4.777254, 14.230607], [1.943669, 0.32043, 14.230607], [4.237831, -1.39944, 14.533725], [9.355611, 5.351546, 14.230607], [5.110227, 6.800892, 12.319013], [7.331974, 5.120194, 12.319013], [3.967307, 0.551783, 12.319013], [6.189053, -1.128916, 12.319013], [0.002403, 0.01237, 12.234679], [4.237831, -1.39944, 10.301166], [9.308947, 5.361338, 10.301166], [5.947909, 0.848057, 10.301166], [5.351372, 4.823919, 10.301166], [1.990334, 0.310638, 10.301166], [6.189053, -1.128916, 8.283318], [5.64964, 2.835988, 8.367652], [5.110227, 6.800892, 8.283318], [7.331974, 5.120194, 8.283318], [3.967307, 0.551783, 8.283318], [5.34158, 4.777254, 6.371724], [1.943669, 0.32043, 6.371724], [4.237831, -1.39944, 6.068606], [9.355611, 5.351546, 6.371724], [5.957701, 0.894722, 6.371724]]}}, {"cell": "Σ5(100) twist boundary with one Be", "site": "in place of one Al, 0.5 Å from site 1, with like sites only 2.62 Å apart, 9 neighbours at 2.50–2.66 Å and the next at 3.58", "energy_from_the_grain_eV": -0.229, "k_mesh": [6, 6, 3], "energy_eV": -53588.64129826998, "stress_GPa": [[0.4573, 0.0036, -0.5167], [0.0036, 0.4332, 0.1824], [-0.5167, 0.1824, 0.5218]], "total_site_moment_bohr_magnetons": 0.0, "start_made_by": "relaxation in the learned potential PET-OMat", "start_angstrom": {"symbols": ["Al", "Al", "Al", "Al", "Al", "Al", "Al", "Al", "Al", "Al", "Al", "Al", "Al", "Al", "Al", "Al", "Al", "Al", "Al", "Al", "Al", "Al", "Al", "Al", "Al", "Al", "Al", "Al", "Al", "Al", "Al", "Al", "Al", "Al", "Al", "Al", "Al", "Al", "Al", "Al", "Al", "Al", "Al", "Al", "Al", "Al", "Be", "Al", "Al", "Al", "Al", "Al", "Al", "Al", "Al", "Al", "Al", "Al", "Al", "Al", "Al", "Al", "Al", "Al", "Al", "Al", "Al", "Al", "Al", "Al", "Al", "Al", "Al", "Al", "Al", "Al", "Al", "Al", "Al", "Al", "Al", "Al", "Al", "Al", "Al", "Al", "Al", "Al", "Al", "Al", "Al", "Al", "Al", "Al", "Al", "Al", "Al", "Al", "Al", "Al"], "cell": [[8.470856, -2.823619, 0.0], [2.823619, 8.470856, 0.0], [0.0, 0.0, 20.58118]], "positions": [[8.414532, 2.889652, 16.685898], [2.687435, 2.88934, 16.653286], [2.679058, 5.68324, 16.696036], [8.436644, -2.760573, 16.384144], [8.328012, 0.117522, 16.610376], [9.767634, 4.334411, 18.601765], [4.115013, 4.295792, 18.578611], [6.913967, 1.513628, 18.589228], [1.252435, 1.488363, 18.572621], [9.732524, 1.473205, 18.660824], [8.312453, -2.744602, 0.030376], [8.29299, 0.07974, 0.023088], [8.302895, 2.929274, 0.032446], [2.650998, 2.907417, 0.040047], [2.663861, 5.726231, 0.020082], [1.218024, 1.505654, 2.050695], [9.663869, 1.512726, 2.015543], [9.679197, 4.320939, 2.062012], [4.04104, 4.336156, 2.047333], [6.897021, 1.548599, 2.056077], [2.576593, 2.90501, 4.003523], [2.521933, 5.71464, 3.960093], [5.396506, 2.922729, 4.035823], [8.262728, 0.175387, 4.0202], [8.178321, 2.990254, 4.35657], [3.283423, 6.472097, 14.268569], [8.316082, -0.932056, 14.198253], [7.688771, 3.081592, 14.198339], [9.954276, 1.420395, 14.507555], [3.796394, 2.469293, 14.264955], [8.075493, 1.078945, 12.302193], [1.83566, 2.227256, 12.281229], [9.765648, 3.324986, 12.333215], [3.509273, 4.453209, 12.318663], [5.772137, 2.745279, 12.233209], [10.066207, 1.368259, 10.296128], [3.827645, 2.46185, 10.270145], [3.307906, 6.416653, 10.290202], [8.343179, -0.920877, 10.275824], [7.805166, 3.05807, 10.338273], [3.616954, 4.435076, 8.219303], [8.597803, -2.919872, 8.311339], [8.10911, 1.072656, 8.319511], [1.880175, 2.25242, 8.265399], [9.827682, 3.296701, 8.306327], [8.329539, -0.964851, 6.386053], [7.874861, 3.056902, 6.807523], [9.872897, 1.482024, 6.156378], [3.878472, 2.46223, 6.299296], [3.395892, 6.405837, 6.307693], [2.76847, 0.066277, 16.686493], [8.336229, 5.71195, 16.648815], [5.50453, 0.036853, 16.698062], [5.610926, 2.885994, 16.379789], [5.504676, 5.763906, 16.61309], [4.122223, 1.513735, 18.605983], [6.942468, -1.353477, 18.577492], [4.089235, 7.159159, 18.588033], [6.900921, 4.31107, 18.568933], [4.090716, -1.351858, 18.660604], [5.495763, 2.925144, 0.02351], [5.469062, 5.724052, 0.028454], [2.655714, 0.100371, 0.017041], [8.312889, 5.721957, 0.021574], [5.504616, 0.085504, 0.033235], [6.869568, 4.322288, 2.089363], [4.041872, -1.348851, 1.963952], [4.070082, 1.517247, 1.999793], [6.909897, -1.33782, 2.04715], [4.025636, 7.164044, 2.035361], [8.266159, 5.770349, 3.959185], [5.445071, 0.062493, 3.926873], [-0.098827, 0.098297, 4.190011], [5.380436, 5.797184, 4.043055], [2.713672, 0.073065, 3.916963], [6.098227, 0.824628, 14.266755], [5.487847, 4.717038, 14.199413], [2.045316, 0.256626, 14.194508], [4.305766, -1.398837, 14.510126], [9.453283, 5.297373, 14.266031], [5.248958, 6.736369, 12.291204], [7.479817, 5.070706, 12.306133], [4.105469, 0.498409, 12.311775], [6.331009, -1.186774, 12.318982], [0.13749, -0.071537, 12.226373], [4.394444, -1.447463, 10.288363], [9.470345, 5.308842, 10.293929], [6.113245, 0.759006, 10.277288], [5.524712, 4.722022, 10.289314], [2.147926, 0.230034, 10.235742], [6.346097, -1.197426, 8.188205], [5.868289, 2.729244, 8.334301], [5.308912, 6.674134, 8.255088], [7.549452, 5.015199, 8.325654], [4.188642, 0.500879, 8.210803], [5.820579, 4.532999, 6.296329], [2.073714, 0.244155, 6.409743], [4.379381, -1.378612, 6.132501], [9.396631, 5.082599, 6.251506], [6.406353, 1.123184, 6.139741]]}, "relaxed_by_dft_angstrom": {"symbols": ["Al", "Al", "Al", "Al", "Al", "Al", "Al", "Al", "Al", "Al", "Al", "Al", "Al", "Al", "Al", "Al", "Al", "Al", "Al", "Al", "Al", "Al", "Al", "Al", "Al", "Al", "Al", "Al", "Al", "Al", "Al", "Al", "Al", "Al", "Al", "Al", "Al", "Al", "Al", "Al", "Al", "Al", "Al", "Al", "Al", "Al", "Be", "Al", "Al", "Al", "Al", "Al", "Al", "Al", "Al", "Al", "Al", "Al", "Al", "Al", "Al", "Al", "Al", "Al", "Al", "Al", "Al", "Al", "Al", "Al", "Al", "Al", "Al", "Al", "Al", "Al", "Al", "Al", "Al", "Al", "Al", "Al", "Al", "Al", "Al", "Al", "Al", "Al", "Al", "Al", "Al", "Al", "Al", "Al", "Al", "Al", "Al", "Al", "Al", "Al"], "cell": [[8.470856, -2.823619, 0.0], [2.823619, 8.470856, 0.0], [0.0, 0.0, 20.58118]], "positions": [[8.403025, 2.886788, 16.697281], [2.685228, 2.878897, 16.650869], [2.68538, 5.676228, 16.684211], [8.399448, -2.765472, 16.389598], [8.332524, 0.118521, 16.624662], [9.769238, 4.333982, 18.593942], [4.110042, 4.293683, 18.578156], [6.905264, 1.510642, 18.592792], [1.248321, 1.485872, 18.578902], [9.739494, 1.477946, 18.662868], [8.302929, -2.734958, 0.0322], [8.286897, 0.0913, 0.030421], [8.305559, 2.933475, 0.034838], [2.655834, 2.904195, 0.031987], [2.663563, 5.72978, 0.031253], [1.212235, 1.51225, 2.041049], [9.671428, 1.512512, 2.010512], [9.695566, 4.328168, 2.071546], [4.052812, 4.318209, 2.050159], [6.882667, 1.540508, 2.062602], [2.596168, 2.897107, 3.994549], [2.567565, 5.704672, 3.947759], [5.422957, 2.920711, 4.110212], [8.260636, 0.153687, 4.00698], [8.232514, 2.9573, 4.247874], [3.282092, 6.485586, 14.261259], [8.308192, -0.932007, 14.212789], [7.70398, 3.082935, 14.203094], [9.9723, 1.396835, 14.510419], [3.803945, 2.467611, 14.260594], [8.083978, 1.078353, 12.306904], [1.833864, 2.231648, 12.294238], [9.766317, 3.321521, 12.322711], [3.511485, 4.455195, 12.32243], [5.781532, 2.755789, 12.239724], [10.058959, 1.358005, 10.292493], [3.826786, 2.472491, 10.275927], [3.299267, 6.418803, 10.283283], [8.33387, -0.910826, 10.277225], [7.804714, 3.059549, 10.320134], [3.574614, 4.447435, 8.226985], [8.616772, -2.917378, 8.314492], [8.104887, 1.085291, 8.300505], [1.857348, 2.243994, 8.266655], [9.805227, 3.290804, 8.288691], [8.32284, -0.981334, 6.37429], [7.858113, 3.064797, 6.736923], [9.879815, 1.461545, 6.111161], [3.856655, 2.47431, 6.320941], [3.411846, 6.427297, 6.305949], [2.75763, 0.064596, 16.691983], [8.333047, 5.704593, 16.644675], [5.509472, 0.031668, 16.68759], [5.576489, 2.887091, 16.385839], [5.509119, 5.771245, 16.625628], [4.123494, 1.509843, 18.59967], [6.935696, -1.35418, 18.579175], [4.079436, 7.155896, 18.593526], [6.896869, 4.309637, 18.577009], [4.096109, -1.349147, 18.664569], [5.48965, 2.922124, 0.029754], [5.46537, 5.726205, 0.026858], [2.659284, 0.104097, 0.021893], [8.314425, 5.713275, 0.031532], [5.506317, 0.084132, 0.030272], [6.862961, 4.316611, 2.084337], [4.052769, -1.344615, 1.961995], [4.084454, 1.522023, 2.012066], [6.898042, -1.339529, 2.056503], [4.027816, 7.166856, 2.027628], [8.260919, 5.7591, 3.964974], [5.443097, 0.061985, 3.945066], [-0.111065, 0.089709, 4.201685], [5.400984, 5.802049, 4.02683], [2.70359, 0.085961, 3.890703], [6.101075, 0.832841, 14.260535], [5.482084, 4.71895, 14.213427], [2.058221, 0.261179, 14.193363], [4.319705, -1.419247, 14.513066], [9.452054, 5.29804, 14.255342], [5.253395, 6.734209, 12.293978], [7.474919, 5.064347, 12.30763], [4.109824, 0.494159, 12.307564], [6.332904, -1.190967, 12.318677], [0.142157, -0.061233, 12.224365], [4.407954, -1.460436, 10.278534], [9.470976, 5.294895, 10.287831], [6.115932, 0.772988, 10.28968], [5.521998, 4.739227, 10.287703], [2.155108, 0.239172, 10.257354], [6.360123, -1.197329, 8.212032], [5.860855, 2.753042, 8.33976], [5.310938, 6.700673, 8.262653], [7.544734, 5.022119, 8.295361], [4.190506, 0.506207, 8.229796], [5.737896, 4.590118, 6.332288], [2.111438, 0.257826, 6.400568], [4.398146, -1.39658, 6.122978], [9.428641, 5.087003, 6.262531], [6.365988, 1.073852, 6.189079]]}}, {"cell": "Σ5(100) twist boundary with one Be", "site": "interstitial, with like sites only 2.67 Å apart, 10 neighbours at 2.29–3.11 Å and the next at 4.09", "energy_from_the_grain_eV": -0.039, "k_mesh": [6, 6, 3], "energy_eV": -54128.861619753094, "stress_GPa": [[-0.3939, -0.0033, -0.386], [-0.0033, -0.4026, 0.1287], [-0.386, 0.1287, -0.3966]], "total_site_moment_bohr_magnetons": 0.0, "start_made_by": "relaxation in the learned potential PET-OMat", "start_angstrom": {"symbols": ["Al", "Al", "Al", "Al", "Al", "Al", "Al", "Al", "Al", "Al", "Al", "Al", "Al", "Al", "Al", "Al", "Al", "Al", "Al", "Al", "Al", "Al", "Al", "Al", "Al", "Al", "Al", "Al", "Al", "Al", "Al", "Al", "Al", "Al", "Al", "Al", "Al", "Al", "Al", "Al", "Al", "Al", "Al", "Al", "Al", "Al", "Al", "Al", "Al", "Al", "Al", "Al", "Al", "Al", "Al", "Al", "Al", "Al", "Al", "Al", "Al", "Al", "Al", "Al", "Al", "Al", "Al", "Al", "Al", "Al", "Al", "Al", "Al", "Al", "Al", "Al", "Al", "Al", "Al", "Al", "Al", "Al", "Al", "Al", "Al", "Al", "Al", "Al", "Al", "Al", "Al", "Al", "Al", "Al", "Al", "Al", "Al", "Al", "Al", "Al", "Be"], "cell": [[8.470856, -2.823619, 0.0], [2.823619, 8.470856, 0.0], [0.0, 0.0, 20.58118]], "positions": [[8.602206, 2.810475, 16.64418], [2.859375, 2.819842, 16.689271], [2.947391, 5.562675, 16.611472], [8.498673, -2.8341, 16.37274], [8.591469, 0.012058, 16.697735], [10.043032, 4.207291, 18.561062], [4.331218, 4.18924, 18.628009], [7.14715, 1.398101, 18.579728], [1.482855, 1.354433, 18.597366], [9.980569, 1.398019, 18.677091], [8.558197, -2.857392, 0.021074], [8.549421, -0.021266, 0.025378], [8.578707, 2.805071, 0.051922], [2.907455, 2.776399, 0.037831], [2.93954, 5.629539, 0.032257], [1.463912, 1.368122, 2.031481], [9.97106, 1.397708, 1.965948], [9.989959, 4.222713, 2.056086], [4.32588, 4.18708, 2.040204], [7.125908, 1.412388, 2.04893], [2.836273, 2.805693, 3.933788], [2.908294, 5.578771, 3.974342], [5.668208, 2.802421, 4.239519], [8.552641, 0.019514, 3.929633], [8.575617, 2.808197, 3.965437], [2.844969, 6.506997, 14.096667], [8.038655, -0.843607, 14.27494], [7.508747, 3.17496, 14.257475], [9.822387, 1.375663, 14.524693], [3.637777, 2.560375, 14.212384], [7.825369, 1.172028, 12.321927], [1.581433, 2.345603, 12.291485], [9.435831, 3.400829, 12.223301], [3.28194, 4.538999, 12.273646], [5.558583, 2.872014, 12.224563], [9.791459, 1.436125, 10.275423], [3.573248, 2.554469, 10.282643], [3.02615, 6.527178, 10.283633], [8.079956, -0.791981, 10.290106], [7.524304, 3.156539, 10.268553], [3.284915, 4.534068, 8.280271], [8.392957, -2.778912, 8.360114], [7.850935, 1.170713, 8.271544], [1.598763, 2.307478, 8.268249], [9.529114, 3.389926, 8.281289], [8.080062, -0.851571, 6.34816], [7.528652, 3.157185, 6.355038], [9.851114, 1.408119, 6.080956], [3.647769, 2.535195, 6.386687], [3.051898, 6.562045, 6.391514], [3.01512, 0.050532, 16.684491], [8.532352, 5.622823, 16.6989], [5.767139, -0.086435, 16.626714], [5.671715, 2.75922, 16.376962], [5.861594, 5.501455, 16.804988], [4.375586, 1.414219, 18.610169], [7.159814, -1.458856, 18.603207], [4.346183, 7.049074, 18.549116], [7.196059, 4.147419, 18.678353], [4.339453, -1.418679, 18.681321], [5.732735, 2.789033, 0.045051], [5.728758, 5.626309, 0.036841], [2.915432, -0.00695, 0.031315], [8.574923, 5.602102, 0.037194], [5.765074, -0.020355, 0.030369], [7.114892, 4.194667, 2.039185], [4.322515, -1.422097, 1.96036], [4.338847, 1.394117, 2.052225], [7.153018, -1.456926, 2.035406], [4.300898, 7.059214, 2.040895], [8.484834, 5.634181, 3.9337], [5.729235, -0.067961, 3.972315], [0.020663, -0.021092, 4.241651], [5.72908, 5.669651, 3.928961], [2.923037, -0.015963, 3.962315], [5.838288, 0.929786, 14.203919], [5.213064, 4.807451, 14.290183], [1.851595, 0.438374, 14.217164], [4.204828, -1.402818, 14.528914], [9.252039, 5.382926, 14.202755], [4.985869, 6.835846, 12.352539], [7.194177, 5.156911, 12.340593], [3.859747, 0.562135, 12.304289], [6.101062, -1.105939, 12.298448], [-0.089398, 0.057605, 12.220334], [4.143235, -1.385737, 10.299401], [9.20555, 5.391892, 10.28328], [5.851932, 0.877896, 10.295097], [5.259463, 4.856231, 10.288218], [1.896856, 0.332576, 10.289159], [6.107657, -1.108473, 8.285069], [5.566004, 2.86606, 8.354526], [5.028181, 6.816787, 8.27958], [7.245888, 5.137405, 8.264388], [3.883115, 0.561721, 8.288994], [5.254, 4.796869, 6.346133], [1.885364, 0.329929, 6.35816], [4.204185, -1.4156, 6.078824], [9.296868, 5.363502, 6.386774], [5.873824, 0.912454, 6.390841], [4.656331, 6.913372, 15.450827]]}, "relaxed_by_dft_angstrom": {"symbols": ["Al", "Al", "Al", "Al", "Al", "Al", "Al", "Al", "Al", "Al", "Al", "Al", "Al", "Al", "Al", "Al", "Al", "Al", "Al", "Al", "Al", "Al", "Al", "Al", "Al", "Al", "Al", "Al", "Al", "Al", "Al", "Al", "Al", "Al", "Al", "Al", "Al", "Al", "Al", "Al", "Al", "Al", "Al", "Al", "Al", "Al", "Al", "Al", "Al", "Al", "Al", "Al", "Al", "Al", "Al", "Al", "Al", "Al", "Al", "Al", "Al", "Al", "Al", "Al", "Al", "Al", "Al", "Al", "Al", "Al", "Al", "Al", "Al", "Al", "Al", "Al", "Al", "Al", "Al", "Al", "Al", "Al", "Al", "Al", "Al", "Al", "Al", "Al", "Al", "Al", "Al", "Al", "Al", "Al", "Al", "Al", "Al", "Al", "Al", "Al", "Be"], "cell": [[8.470856, -2.823619, 0.0], [2.823619, 8.470856, 0.0], [0.0, 0.0, 20.58118]], "positions": [[8.606684, 2.8101, 16.646241], [2.862818, 2.808039, 16.688839], [2.950597, 5.554621, 16.612545], [8.522627, -2.834705, 16.367176], [8.58183, 0.012298, 16.684161], [10.034867, 4.201183, 18.579157], [4.341407, 4.181305, 18.613968], [7.147233, 1.402074, 18.581987], [1.481448, 1.36003, 18.589007], [9.978167, 1.38966, 18.662629], [8.570018, -2.860471, 0.019658], [8.546706, -0.024668, 0.021097], [8.5723, 2.806177, 0.036073], [2.910375, 2.777071, 0.024658], [2.944294, 5.624797, 0.021401], [1.463929, 1.369198, 2.03528], [9.965456, 1.394778, 1.957682], [9.991991, 4.220927, 2.043469], [4.330425, 4.18943, 2.037037], [7.124209, 1.414148, 2.047694], [2.839042, 2.807566, 3.930849], [2.90526, 5.572774, 3.968482], [5.68374, 2.808008, 4.242649], [8.548398, 0.022151, 3.934252], [8.576052, 2.814494, 3.961831], [2.84966, 6.523017, 14.107413], [8.026372, -0.846816, 14.261794], [7.50494, 3.177348, 14.255414], [9.806364, 1.393845, 14.51855], [3.62794, 2.552998, 14.212816], [7.827685, 1.175257, 12.319668], [1.577997, 2.339615, 12.296118], [9.453497, 3.395258, 12.248697], [3.269029, 4.538765, 12.287687], [5.55549, 2.863886, 12.239026], [9.787215, 1.441962, 10.28242], [3.571313, 2.556758, 10.295816], [3.031083, 6.522228, 10.293858], [8.07865, -0.795719, 10.290843], [7.530094, 3.153579, 10.284402], [3.282689, 4.538676, 8.283438], [8.395632, -2.78667, 8.363289], [7.853349, 1.171102, 8.27278], [1.60302, 2.309234, 8.276623], [9.530108, 3.390997, 8.282342], [8.080895, -0.855555, 6.355723], [7.532082, 3.162484, 6.358644], [9.84204, 1.421907, 6.077825], [3.646677, 2.538354, 6.389625], [3.053685, 6.564416, 6.38144], [3.023501, 0.054624, 16.680087], [8.549659, 5.614339, 16.705428], [5.77504, -0.096372, 16.639861], [5.695443, 2.764152, 16.383104], [5.867454, 5.517085, 16.794242], [4.374743, 1.407366, 18.605536], [7.170622, -1.465267, 18.599563], [4.338794, 7.052499, 18.537573], [7.178585, 4.153562, 18.652957], [4.342201, -1.424788, 18.683902], [5.739632, 2.791157, 0.038055], [5.721842, 5.625308, 0.026617], [2.909701, -0.00899, 0.025281], [8.570969, 5.59771, 0.028609], [5.763876, -0.024128, 0.029632], [7.114739, 4.19612, 2.038132], [4.31572, -1.426699, 1.957186], [4.336496, 1.398076, 2.043851], [7.155915, -1.458651, 2.033973], [4.302113, 7.059137, 2.050807], [8.489601, 5.632809, 3.929896], [5.726178, -0.070649, 3.964752], [0.035556, -0.017017, 4.243211], [5.729073, 5.67262, 3.939035], [2.927312, -0.008283, 3.963165], [5.846142, 0.924195, 14.217493], [5.205666, 4.802931, 14.28911], [1.847345, 0.446676, 14.221567], [4.185303, -1.38893, 14.534478], [9.233104, 5.386524, 14.196226], [4.993836, 6.834152, 12.364081], [7.197044, 5.147124, 12.322498], [3.864231, 0.565768, 12.312648], [6.088569, -1.104583, 12.302092], [-0.095262, 0.054367, 12.217752], [4.13193, -1.381108, 10.300817], [9.206079, 5.386007, 10.291866], [5.852062, 0.873547, 10.299378], [5.252814, 4.85529, 10.299074], [1.900216, 0.327505, 10.295194], [6.104304, -1.108114, 8.286502], [5.568729, 2.860353, 8.362792], [5.027163, 6.817453, 8.269668], [7.243191, 5.137194, 8.277005], [3.883747, 0.562592, 8.285194], [5.252828, 4.790252, 6.351993], [1.886552, 0.338637, 6.357309], [4.194716, -1.403403, 6.077263], [9.292232, 5.365265, 6.390579], [5.8788, 0.912017, 6.386223], [4.657188, 6.915944, 15.450827]]}}, {"cell": "Σ5(100) twist boundary with one Be", "site": "in place of one Al, 0.0 Å from site 3, with like sites only 2.79 Å apart, 12 neighbours at 2.66–2.93 Å and the next at 3.98", "energy_from_the_grain_eV": -0.012, "k_mesh": [6, 6, 3], "energy_eV": -53588.427297917835, "stress_GPa": [[0.2027, -0.0185, 0.0061], [-0.0185, 0.2592, 0.0273], [0.0061, 0.0273, 0.4554]], "total_site_moment_bohr_magnetons": 0.0, "start_made_by": "relaxation in the learned potential PET-OMat", "start_angstrom": {"symbols": ["Al", "Al", "Al", "Al", "Al", "Al", "Al", "Al", "Al", "Al", "Al", "Al", "Al", "Al", "Al", "Al", "Al", "Al", "Al", "Al", "Al", "Al", "Al", "Al", "Al", "Al", "Al", "Al", "Al", "Al", "Al", "Al", "Al", "Al", "Al", "Al", "Al", "Al", "Al", "Al", "Al", "Al", "Be", "Al", "Al", "Al", "Al", "Al", "Al", "Al", "Al", "Al", "Al", "Al", "Al", "Al", "Al", "Al", "Al", "Al", "Al", "Al", "Al", "Al", "Al", "Al", "Al", "Al", "Al", "Al", "Al", "Al", "Al", "Al", "Al", "Al", "Al", "Al", "Al", "Al", "Al", "Al", "Al", "Al", "Al", "Al", "Al", "Al", "Al", "Al", "Al", "Al", "Al", "Al", "Al", "Al", "Al", "Al", "Al", "Al"], "cell": [[8.470856, -2.823619, 0.0], [2.823619, 8.470856, 0.0], [0.0, 0.0, 20.58118]], "positions": [[8.521258, 2.839684, 16.661996], [2.787309, 2.84095, 16.663633], [2.831664, 5.62071, 16.659393], [8.475144, -2.807607, 16.354971], [8.479649, 0.058595, 16.665342], [9.915359, 4.26475, 18.578832], [4.255273, 4.227713, 18.580168], [7.052742, 1.453648, 18.580282], [1.394536, 1.414551, 18.58037], [9.890362, 1.428936, 18.665313], [8.476945, -2.80666, 0.023209], [8.45987, 0.017345, 0.024077], [8.479005, 2.858054, 0.023877], [2.830174, 2.820067, 0.02371], [2.850271, 5.663243, 0.022847], [1.395678, 1.414508, 2.047316], [9.887253, 1.428917, 1.964913], [9.913679, 4.265968, 2.046303], [4.255505, 4.225162, 2.043929], [7.054934, 1.453061, 2.054538], [2.788002, 2.837513, 3.964661], [2.827187, 5.615372, 3.958064], [5.65798, 2.833086, 4.272063], [8.479357, 0.05448, 3.964099], [8.517722, 2.84632, 3.973721], [3.124146, 6.552073, 14.220781], [8.164086, -0.861887, 14.226286], [7.58529, 3.143036, 14.226391], [9.883544, 1.427475, 14.527204], [3.704763, 2.53394, 14.221692], [7.926528, 1.154135, 12.308141], [1.679155, 2.302946, 12.305], [9.603065, 3.377271, 12.309132], [3.352433, 4.524174, 12.306277], [5.649003, 2.834874, 12.216626], [9.839398, 1.422291, 10.267797], [3.653474, 2.543581, 10.288305], [3.111848, 6.496024, 10.297487], [8.168771, -0.784859, 10.245362], [7.641019, 3.094756, 10.252787], [3.392583, 4.522733, 8.297224], [8.464163, -2.815394, 8.372679], [7.951984, 1.179302, 8.156897], [1.623401, 2.376371, 8.270566], [9.589146, 3.302874, 8.273935], [8.146849, -0.828044, 6.414225], [7.598284, 3.102655, 6.424091], [9.859568, 1.421989, 6.102406], [3.714441, 2.530271, 6.397418], [3.133015, 6.541834, 6.386779], [2.873495, 0.01511, 16.661367], [8.435605, 5.664604, 16.665777], [5.65325, -0.027357, 16.663795], [5.64934, 2.836699, 16.354483], [5.657581, 5.703734, 16.663726], [4.266551, 1.441692, 18.579746], [7.078725, -1.418551, 18.581493], [4.229699, 7.099537, 18.578684], [7.041757, 4.238337, 18.581337], [4.242769, -1.393967, 18.665518], [5.654764, 2.838651, 0.025148], [5.636111, 5.664569, 0.023444], [2.831439, 0.0358, 0.022213], [8.477322, 5.644487, 0.022234], [5.674651, 0.017551, 0.024649], [7.044715, 4.238546, 2.045874], [4.244183, -1.391812, 1.96266], [4.268708, 1.43903, 2.053163], [7.077202, -1.414488, 2.048673], [4.229305, 7.100261, 2.044758], [8.436706, 5.672747, 3.959362], [5.655439, -0.019417, 3.984638], [0.000993, 0.015443, 4.263754], [5.653832, 5.702535, 3.956196], [2.871707, 0.011319, 3.967132], [5.952257, 0.89452, 14.22475], [5.333141, 4.782165, 14.224963], [1.944697, 0.326565, 14.224638], [4.237866, -1.401353, 14.528642], [9.350794, 5.358278, 14.22435], [5.103253, 6.80923, 12.312454], [7.32634, 5.112203, 12.309548], [3.97264, 0.556699, 12.305368], [6.191528, -1.126497, 12.303278], [-0.002926, 0.032772, 12.215529], [4.234665, -1.399133, 10.304716], [9.300125, 5.347102, 10.294595], [5.977592, 0.853034, 10.259205], [5.349495, 4.823468, 10.299449], [1.983511, 0.327229, 10.287603], [6.199189, -1.112781, 8.301867], [5.684504, 2.81039, 8.375107], [5.110313, 6.806175, 8.287455], [7.334068, 5.125426, 8.292693], [3.955727, 0.556667, 8.295381], [5.356683, 4.767776, 6.38628], [1.930502, 0.347389, 6.39523], [4.236928, -1.395204, 6.08811], [9.351868, 5.345951, 6.394155], [5.992801, 0.894623, 6.436555]]}, "relaxed_by_dft_angstrom": {"symbols": ["Al", "Al", "Al", "Al", "Al", "Al", "Al", "Al", "Al", "Al", "Al", "Al", "Al", "Al", "Al", "Al", "Al", "Al", "Al", "Al", "Al", "Al", "Al", "Al", "Al", "Al", "Al", "Al", "Al", "Al", "Al", "Al", "Al", "Al", "Al", "Al", "Al", "Al", "Al", "Al", "Al", "Al", "Be", "Al", "Al", "Al", "Al", "Al", "Al", "Al", "Al", "Al", "Al", "Al", "Al", "Al", "Al", "Al", "Al", "Al", "Al", "Al", "Al", "Al", "Al", "Al", "Al", "Al", "Al", "Al", "Al", "Al", "Al", "Al", "Al", "Al", "Al", "Al", "Al", "Al", "Al", "Al", "Al", "Al", "Al", "Al", "Al", "Al", "Al", "Al", "Al", "Al", "Al", "Al", "Al", "Al", "Al", "Al", "Al", "Al"], "cell": [[8.470856, -2.823619, 0.0], [2.823619, 8.470856, 0.0], [0.0, 0.0, 20.58118]], "positions": [[8.520318, 2.838633, 16.66275], [2.786965, 2.84145, 16.662307], [2.830086, 5.620748, 16.661034], [8.475468, -2.80828, 16.359513], [8.478671, 0.059164, 16.663695], [9.91389, 4.264776, 18.57862], [4.255912, 4.226859, 18.578677], [7.052282, 1.452661, 18.579044], [1.393987, 1.414611, 18.57831], [9.889567, 1.42882, 18.663553], [8.477057, -2.806189, 0.02016], [8.458092, 0.017761, 0.02102], [8.477688, 2.860074, 0.021725], [2.829679, 2.821348, 0.0212], [2.849657, 5.663622, 0.020776], [1.393591, 1.416707, 2.044114], [9.886186, 1.430677, 1.961412], [9.912558, 4.268475, 2.042929], [4.257117, 4.226706, 2.040542], [7.054221, 1.454866, 2.04986], [2.790162, 2.84089, 3.95528], [2.829497, 5.619462, 3.950047], [5.662814, 2.836581, 4.266837], [8.480928, 0.063213, 3.964186], [8.521598, 2.850129, 3.972538], [3.127272, 6.549109, 14.222128], [8.16136, -0.867292, 14.228624], [7.585942, 3.147913, 14.229382], [9.881973, 1.427426, 14.52925], [3.703796, 2.531661, 14.22301], [7.930482, 1.155499, 12.321393], [1.676767, 2.301852, 12.30774], [9.607203, 3.375247, 12.309141], [3.354363, 4.520764, 12.306911], [5.649183, 2.835004, 12.224408], [9.846191, 1.420158, 10.270149], [3.653801, 2.541482, 10.292709], [3.117263, 6.49238, 10.295757], [8.163008, -0.789593, 10.262838], [7.641195, 3.100389, 10.268956], [3.381213, 4.517275, 8.286498], [8.462998, -2.817273, 8.368218], [7.905093, 1.16467, 8.249732], [1.634294, 2.35125, 8.279359], [9.592088, 3.317243, 8.280205], [8.152991, -0.819021, 6.41712], [7.608448, 3.085743, 6.428915], [9.881573, 1.420444, 6.096498], [3.717476, 2.525565, 6.387124], [3.136753, 6.54172, 6.380745], [2.872736, 0.015793, 16.661146], [8.433764, 5.66327, 16.663568], [5.653524, -0.028734, 16.663755], [5.65125, 2.838522, 16.358886], [5.65526, 5.705266, 16.662206], [4.266254, 1.44128, 18.578582], [7.079385, -1.420093, 18.579006], [4.228407, 7.099598, 18.578015], [7.04126, 4.237557, 18.578955], [4.242101, -1.395317, 18.66327], [5.655023, 2.839998, 0.021623], [5.635225, 5.664813, 0.020448], [2.831156, 0.037833, 0.019908], [8.477302, 5.645599, 0.020967], [5.674737, 0.01787, 0.021841], [7.042212, 4.238898, 2.045134], [4.243484, -1.391817, 1.958581], [4.268254, 1.441706, 2.045586], [7.079585, -1.414034, 2.04629], [4.227911, 7.102276, 2.040607], [8.434666, 5.675525, 3.954756], [5.654821, -0.017845, 3.973149], [0.003294, 0.023086, 4.260778], [5.653448, 5.706765, 3.954115], [2.872374, 0.014821, 3.956894], [5.95177, 0.896732, 14.227266], [5.332976, 4.78121, 14.225289], [1.943087, 0.325619, 14.224969], [4.236224, -1.398835, 14.528797], [9.351541, 5.354287, 14.224153], [5.106107, 6.805526, 12.312944], [7.328749, 5.115276, 12.309776], [3.968332, 0.555183, 12.309418], [6.18899, -1.125518, 12.308377], [-0.003008, 0.024524, 12.221413], [4.236092, -1.39467, 10.29988], [9.303582, 5.35378, 10.293712], [5.968065, 0.853264, 10.276494], [5.354277, 4.822264, 10.298515], [1.979005, 0.322415, 10.292271], [6.200132, -1.105177, 8.296226], [5.678305, 2.813573, 8.376794], [5.111741, 6.804285, 8.282129], [7.339228, 5.123425, 8.286616], [3.951643, 0.559537, 8.289223], [5.362367, 4.76328, 6.382707], [1.928784, 0.345788, 6.383597], [4.238004, -1.390276, 6.084094], [9.356057, 5.346968, 6.387748], [5.990023, 0.892067, 6.42745]]}}], "run_times": ["r²SCAN equation of state in the DFT code (1 atoms): 5 s on 16 vCPUs (AMD EPYC).", "vibrations with the learned potential PET-OMat (108 atoms): 67 s on 16 vCPUs (Intel Xeon).", "search for sites, and vibrations, with the learned potential PET-OMat, 4 runs (88 to 108 atoms): 113 to 228 s each on 16 vCPUs (AMD EPYC, Intel Xeon).", "r²SCAN relaxation, 14 runs (88 to 108 atoms): 35 to 588 s each on 16 vCPUs (AMD EPYC, Intel Xeon).", "search for the boundary's structure with the learned potential PET-OMat, 3 runs (88 to 100 atoms): 37 to 52 s each on 16 vCPUs (Intel Xeon)."]}